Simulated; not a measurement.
{"material": "TiB₂ on AlGaAs₂(001)", "family": "semiconductors under one contact", "design": {"semiconductor": "AlGaAs2", "face": "(001)", "contact": "TiB2"}, "name": "TiB₂ on AlGaAs₂(001)", "semiconductor": "AlGaAs2", "semiconductor_face": "(001)", "contact": "TiB2", "contact_structure": "AlB₂ type", "contact_space_group": "P6/mmm", "spin": "none, so any magnetic order is left out", "terminating_element": null, "segregated_element": null, "method": "Periodic cells of alternating semiconductor and contact, each with two interfaces and its own orientation of the contact, which takes the strain. The learned potential PET-MAD chose each cell's endings and arrangement. Our DFT code then relaxed all but the semiconductor's middle in r²SCAN (PAW, 480 eV). A barrier joins r²SCAN's Fermi level to the bulk's HSE06 band edges through the electrostatic potential in that middle, with spin–orbit coupling in the valence edge. It and the interface energy are means of the cell's two interfaces. The interface energy is against the bulk semiconductor and the strained contact, whose strain energy is the learned potential's, at the chemical potentials given, which are in the middle of any range that is left free, and against the pure element for any added atoms. That with no reservoir has each cell at the potentials that favour it least, of those that the two crystals allow with the difference between the two mixed elements held as given. A relaxation has settled once its forces are under 0.12 eV/Å and the next step promises under 0.03 eV, or once they are under 0.35 eV/Å and two steps have gained under 0.03 eV.", "check_against_measurements": {"summary": "The calculated electron barriers were compared with 84 published values, for cleanly laid metals and a few silicides on 16 semiconductors, and their difference between two semiconductors under one contact was 0.42 eV off (root mean square), or 0.38 eV without two partly finished cases. Diamond, SiC, GaN and ZnO were then set aside, as their barriers had been 0.6 to 1.2 eV off in separate checks of changing the contact, and on the other eleven it was 0.30 eV off, against 0.58 eV for predicting none, with barriers that were 0.16 eV too low on average, and nearly 0.4 eV on ZnS, ZnTe and CdTe. The difference between two contacts on one III–V crystal was worse than predicting none, and so was that between two nitrides or other such compounds on Si or Ge. On Ge, counting a later comparison, six of the seven contacts that were calculated under 0.35 eV measure 0.49 to 0.60. The ordered alloys, InAs, GaSb, AlSb, AlP, BP, BAs, BeTe, CdSe, the polar faces of CdS, compound contacts on any of these but Si and Ge, hole barriers, interface energies and the effect of changing the face are unchecked.", "properties": {"electron barrier": {"bar": "missed, with an error in a change of 0.42 eV, against a bar of 0.40 and 1.50 for predicting no change, once two partly finished cases are counted", "least_change_taken_as_resolved": "0.45 eV"}}, "failed": {"a barrier's change between two contacts on one III–V crystal": "an error in a change of 0.22 eV, against a bar of 0.40 and 0.17 for predicting no change", "a barrier's change between two nitrides or other such compounds on Si or Ge": "an error in a change of 0.36 eV, against a bar of 0.40 and 0.26 for predicting no change"}}, "notes": ["arsenic's chemical potential is against its layers as r²SCAN relaxed them, which lie much further apart than in grey arsenic", "every interface is clean and at 0 K; the search lets the outer 3 to 4 Å of each crystal mix, which for a reactive metal can take up most or all of the contact, as that may be only 11 Å thick", "the search is short and can miss the lowest arrangement, and the barriers have no image lowering or band bending", "the k-mesh is shifted to leave out the zone's centre, so states at a band's very edge aren't sampled; a negative barrier means that the Fermi level lies in the band, and its size is rough", "VASP supplied the band edges' small steps from the k-mesh to the true extrema, and the spin–orbit shift", "the two mixed elements' chemical potentials differ as the energies of formation of AlAs and GaAs do, or as nearly as the contact allows", "AlGaAs₂ is an ordered crystal, which stands for the alloy with equal parts", "a parent compound's calculated gap is 0.2 to 0.4 eV too narrow, so this crystal's is probably narrower than the real alloy's"], "caution": "Some of these results are doubtful; see the notes after them.", "electron_barrier_eV": 0.86, "hole_barrier_eV": 0.88, "hse06_band_gap_eV": 1.74, "interface_energy_J_per_m2": 2.25, "interface_energy_with_no_reservoir_J_per_m2": 4.01, "values_are": "means over the cells", "cells_without_a_result": 0, "barrier_standard_error_eV": 0.07, "barrier_standard_error_is": "from the 0.14 eV by which such a contact's cells usually scatter", "chemical_potentials_against_the_elements_eV": {"Al": -0.79, "Ga": -0.45, "As": -0.45, "Ti": -1.68, "B": -0.84}, "cells": [{"contact_face": "(0001)", "contact_strains_percent": [4.4, -2.5], "area_angstrom2": 96.7, "formula": "Al24As54B96Ga25Ti60", "electron_barrier_eV": 0.72, "hole_barrier_eV": 1.02, "interface_energy_J_per_m2": 2.07, "rough_electron_barriers_at_the_semiconductors_upper_and_lower_faces_from_the_field_in_its_middle_eV": [0.83, 0.6], "k_mesh": [4, 4, 1], "largest_force_eV_per_angstrom": 0.229, "relaxation_settled": true, "thickest_mixed_layer_angstrom": 0.0, "contact_atoms": 156, "contact_atoms_over_3.6_angstrom_from_the_semiconductors": 120, "structure_from_the_learned_potential": {"lattice_angstrom": [[4.015, 8.029, 0.0], [-8.029, 8.029, 0.0], [-4.106, -1.228, 39.31]], "species": ["Ti", "Ti", "Ti", "Ti", "Ti", "Ti", "Ti", "Ti", "Ti", "Ti", "Ti", "Ti", "B", "B", "B", "B", "B", "B", "B", "B", "B", "B", "B", "B", "B", "B", "B", "B", "B", "B", "B", "B", "B", "B", "B", "B", "Ti", "Ti", "Ti", "Ti", "Ti", "Ti", "Ti", "Ti", "Ti", "Ti", "Ti", "Ti", "As", "As", "As", "As", "As", "As", "Ga", "Al", "Al", "Al", "Al", "Al", "Al", "As", "As", "As", "As", "As", "As", "Ga", "Ga", "Ga", "Ga", "Ga", "Ga", "As", "As", "As", "As", "As", "As", "Al", "Al", "Al", "Al", "Al", "Al", "As", "As", "As", "As", "As", "As", "Ga", "Ga", "Ga", "Ga", "Ga", "Ga", "As", "As", "As", "As", "As", "As", "Al", "Al", "Al", "Al", "Al", "Al", "As", "As", "As", "As", "As", "As", "Ga", "Ga", "Ga", "Ga", "Ga", "Ga", "As", "As", "As", "As", "As", "As", "Al", "Al", "Al", "Al", "Al", "Al", "As", "As", "As", "As", "As", "As", "Ga", "Ga", "Ga", "Ga", "Ga", "Ga", "As", "As", "As", "As", "As", "As", "Ti", "Ti", "Ti", "Ti", "Ti", "Ti", "Ti", "Ti", "Ti", "Ti", "Ti", "Ti", "B", "B", "B", "B", "B", "B", "B", "B", "B", "B", "B", "B", "B", "B", "B", "B", "B", "B", "B", "B", "B", "B", "B", "B", "Ti", "Ti", "Ti", "Ti", "Ti", "Ti", "Ti", "Ti", "Ti", "Ti", "Ti", "Ti", "B", "B", "B", "B", "B", "B", "B", "B", "B", "B", "B", "B", "B", "B", "B", "B", "B", "B", "B", "B", "B", "B", "B", "B", "Ti", "Ti", "Ti", "Ti", "Ti", "Ti", "Ti", "Ti", "Ti", "Ti", "Ti", "Ti", "B", "B", "B", "B", "B", "B", "B", "B", "B", "B", "B", "B", "B", "B", "B", "B", "B", "B", "B", "B", "B", "B", "B", "B"], "cartesian_positions_angstrom": [[-1.153, 3.475, -16.454], [1.52, 8.818, -16.449], [-6.165, 11.492, -16.433], [-7.504, 8.805, -16.435], [0.184, 6.148, -16.431], [-0.155, 11.511, -16.428], [-1.493, 8.829, -16.421], [-2.829, 6.155, -16.412], [-4.83, 14.167, -16.418], [-3.163, 11.499, -16.403], [-4.496, 8.816, -16.402], [-5.837, 6.143, -16.396], [-1.044, 1.672, -14.9], [0.41, 2.557, -14.892], [-2.596, 2.597, -14.872], [0.287, 4.364, -14.857], [-0.034, 9.737, -14.869], [-2.712, 4.376, -14.846], [-1.259, 5.268, -14.831], [1.629, 7.031, -14.841], [0.088, 7.937, -14.828], [3.087, 7.916, -14.831], [-6.063, 9.68, -14.81], [1.744, 5.248, -14.816], [-4.742, 12.377, -14.808], [-1.373, 7.051, -14.797], [-5.944, 7.915, -14.792], [-2.923, 7.941, -14.79], [-1.596, 10.634, -14.792], [-1.716, 12.395, -14.787], [-4.618, 10.592, -14.783], [-4.266, 5.265, -14.769], [-3.391, 15.05, -14.771], [-3.277, 13.277, -14.768], [-3.047, 9.717, -14.766], [-4.385, 7.035, -14.755], [-1.112, 3.421, -13.379], [1.536, 8.884, -13.349], [-6.264, 11.45, -13.326], [-7.563, 8.85, -13.292], [-1.399, 8.884, -13.294], [0.199, 6.141, -13.263], [-0.081, 11.511, -13.246], [-2.764, 6.145, -13.234], [-3.215, 11.53, -13.231], [-4.893, 14.146, -13.236], [-5.84, 6.122, -13.189], [-4.478, 8.773, -13.201], [1.707, 7.45, -11.42], [-2.218, 4.328, -11.358], [-6.175, 8.007, -11.313], [-2.576, 8.085, -11.279], [-1.677, 12.088, -11.278], [-5.106, 12.104, -11.266], [-0.585, 2.161, -11.135], [0.46, 9.957, -11.114], [-5.857, 10.075, -9.965], [-2.156, 10.094, -9.831], [-5.974, 6.045, -9.846], [-2.114, 6.171, -9.813], [2.143, 5.844, -9.75], [0.024, 2.058, -8.726], [0.015, 9.979, -8.662], [-0.003, 5.974, -8.561], [-4.043, 10.055, -8.373], [-3.923, 14.063, -8.401], [-4.042, 6.061, -8.391], [0.044, 8.012, -7.164], [-0.063, 3.988, -7.15], [0.016, 0.082, -7.153], [-0.006, 11.984, -7.153], [-4.024, 12.065, -6.983], [-3.998, 8.046, -6.977], [-1.978, 12.028, -5.66], [-6.046, 8.054, -5.657], [1.943, 4.012, -5.676], [2.03, 8.049, -5.71], [-2.034, 3.989, -5.696], [-1.941, 8.03, -5.67], [-2.007, 10.037, -4.256], [-6.022, 6.022, -4.256], [-6.022, 10.037, -4.256], [2.007, 6.022, -4.256], [2.007, 10.037, -4.256], [-2.007, 6.022, -4.256], [0.0, 10.037, -2.844], [-4.015, 6.022, -2.844], [-4.015, 10.037, -2.844], [-4.015, 14.051, -2.844], [0.0, 2.007, -2.844], [0.0, 6.022, -2.844], [0.0, 12.044, -1.422], [-4.015, 8.029, -1.422], [-4.015, 12.044, -1.422], [0.0, 0.0, -1.422], [0.0, 4.015, -1.422], [0.0, 8.029, -1.422], [-2.007, 12.044, 0.0], [-6.022, 8.029, 0.0], [2.007, 4.015, 0.0], [2.007, 8.029, 0.0], [-2.007, 4.015, 0.0], [-2.007, 8.029, 0.0], [-2.007, 10.037, 1.411], [-6.022, 6.022, 1.411], [-6.022, 10.037, 1.411], [2.007, 6.022, 1.411], [2.007, 10.037, 1.411], [-2.007, 6.022, 1.411], [0.0, 10.037, 2.822], [-4.015, 6.022, 2.822], [-4.015, 10.037, 2.822], [-4.015, 14.051, 2.822], [0.0, 2.007, 2.822], [0.0, 6.022, 2.822], [0.0, 12.044, 4.245], [-4.015, 8.029, 4.245], [-4.015, 12.044, 4.245], [0.0, 0.0, 4.245], [0.0, 4.015, 4.245], [0.0, 8.029, 4.245], [-1.999, 12.07, 5.703], [-6.015, 8.027, 5.69], [2.013, 3.962, 5.659], [2.011, 7.998, 5.655], [-2.025, 4.092, 5.669], [-2.013, 8.021, 5.677], [-2.005, 2.037, 6.948], [2.01, 5.96, 7.037], [-2.127, 10.032, 7.074], [-5.901, 10.016, 7.13], [-6.002, 6.051, 7.147], [-2.045, 6.069, 7.172], [0.005, 9.992, 8.312], [-0.033, 2.016, 8.363], [-4.044, 13.948, 8.504], [0.028, 5.924, 8.508], [-3.978, 9.734, 8.616], [-4.033, 6.114, 8.708], [3.831, 8.023, 9.678], [0.104, 8.02, 9.703], [0.014, 11.936, 9.73], [-3.943, 11.827, 9.783], [-0.002, 3.898, 9.923], [-4.023, 7.083, 11.04], [-5.944, 11.693, 11.297], [-2.098, 3.843, 11.309], [1.961, 8.209, 11.325], [-1.89, 11.851, 11.327], [-1.554, 8.35, 11.383], [-6.613, 8.314, 11.408], [-3.942, 4.918, 13.202], [-4.295, 10.281, 13.216], [0.83, 2.213, 13.227], [1.772, 10.211, 13.244], [-1.275, 10.228, 13.254], [0.383, 7.596, 13.267], [-0.924, 4.954, 13.272], [3.491, 7.591, 13.278], [-2.943, 13.008, 13.291], [2.084, 5.025, 13.324], [-2.639, 7.554, 13.352], [-5.53, 7.537, 13.364], [0.194, 11.151, 14.771], [-0.8, 3.128, 14.773], [-0.673, 1.35, 14.79], [0.653, 4.034, 14.794], [-2.825, 11.162, 14.796], [-2.36, 4.014, 14.802], [-4.372, 12.065, 14.806], [0.31, 9.371, 14.8], [-1.36, 12.047, 14.809], [-5.824, 11.171, 14.814], [-2.704, 9.384, 14.814], [-5.696, 9.387, 14.822], [1.874, 8.484, 14.824], [-2.484, 5.779, 14.824], [0.524, 5.823, 14.832], [1.986, 6.734, 14.836], [-1.034, 6.703, 14.834], [-5.486, 5.781, 14.843], [-4.483, 13.856, 14.847], [-7.148, 8.49, 14.847], [-1.153, 8.482, 14.846], [-3.02, 14.74, 14.853], [-4.153, 8.493, 14.856], [-4.032, 6.675, 14.874], [1.767, 10.27, 16.415], [0.762, 2.247, 16.423], [-0.914, 4.909, 16.423], [-1.249, 10.273, 16.422], [-4.26, 10.279, 16.428], [2.095, 4.921, 16.429], [-3.925, 4.902, 16.43], [-2.923, 12.941, 16.434], [0.424, 7.598, 16.436], [3.439, 7.602, 16.44], [-2.588, 7.591, 16.443], [-5.594, 7.593, 16.447], [-2.814, 11.16, 18.045], [-1.14, 8.484, 18.044], [0.532, 5.807, 18.046], [-5.825, 11.162, 18.047], [-4.151, 8.484, 18.05], [-2.478, 5.804, 18.044], [-0.804, 3.13, 18.04], [-7.161, 8.486, 18.051], [-5.49, 5.805, 18.049], [0.199, 11.157, 18.038], [1.872, 8.486, 18.045], [-4.487, 13.838, 18.052], [-2.693, 9.381, 18.044], [-1.02, 6.702, 18.045], [0.653, 4.028, 18.045], [-5.703, 9.383, 18.049], [-4.032, 6.701, 18.051], [-2.357, 4.024, 18.041], [-0.684, 1.353, 18.044], [-3.028, 14.733, 18.053], [-1.356, 12.055, 18.045], [0.319, 9.38, 18.04], [1.991, 6.704, 18.049], [-4.368, 12.059, 18.049], [-4.259, 10.273, 19.66], [-2.585, 7.593, 19.654], [-0.91, 4.915, 19.657], [0.761, 2.242, 19.662], [-5.597, 7.595, 19.662], [-3.922, 4.916, 19.655], [1.768, 10.27, 19.653], [3.438, 7.594, 19.664], [-2.921, 12.948, 19.662], [-1.246, 10.271, 19.651], [0.429, 7.592, 19.656], [2.099, 4.917, 19.664], [-2.813, 11.164, 21.265], [-1.137, 8.482, 21.256], [0.536, 5.803, 21.274], [-5.824, 11.162, 21.278], [-4.152, 8.486, 21.264], [-2.476, 5.804, 21.262], [-0.802, 3.129, 21.27], [-7.162, 8.485, 21.279], [-5.489, 5.809, 21.27], [0.202, 11.159, 21.258], [1.875, 8.481, 21.27], [-4.485, 13.837, 21.281], [-2.693, 9.382, 21.26], [-1.018, 6.701, 21.264], [0.656, 4.026, 21.278], [-5.704, 9.383, 21.275], [-4.032, 6.705, 21.265], [-2.355, 4.026, 21.265], [-0.682, 1.348, 21.276], [-3.027, 14.734, 21.277], [-1.354, 12.06, 21.264], [0.322, 9.377, 21.258], [1.995, 6.7, 21.277], [-4.365, 12.06, 21.278]]}, "structure_relaxed_in_r2scan": {"lattice_angstrom": [[4.015, 8.029, 0.0], [-8.029, 8.029, 0.0], [-4.096, -1.226, 39.288]], "species": ["Ti", "Ti", "Ti", "Ti", "Ti", "Ti", "Ti", "Ti", "Ti", "Ti", "Ti", "Ti", "B", "B", "B", "B", "B", "B", "B", "B", "B", "B", "B", "B", "B", "B", "B", "B", "B", "B", "B", "B", "B", "B", "B", "B", "Ti", "Ti", "Ti", "Ti", "Ti", "Ti", "Ti", "Ti", "Ti", "Ti", "Ti", "Ti", "As", "As", "As", "As", "As", "As", "Ga", "Al", "Al", "Al", "Al", "Al", "Al", "As", "As", "As", "As", "As", "As", "Ga", "Ga", "Ga", "Ga", "Ga", "Ga", "As", "As", "As", "As", "As", "As", "Al", "Al", "Al", "Al", "Al", "Al", "As", "As", "As", "As", "As", "As", "Ga", "Ga", "Ga", "Ga", "Ga", "Ga", "As", "As", "As", "As", "As", "As", "Al", "Al", "Al", "Al", "Al", "Al", "As", "As", "As", "As", "As", "As", "Ga", "Ga", "Ga", "Ga", "Ga", "Ga", "As", "As", "As", "As", "As", "As", "Al", "Al", "Al", "Al", "Al", "Al", "As", "As", "As", "As", "As", "As", "Ga", "Ga", "Ga", "Ga", "Ga", "Ga", "As", "As", "As", "As", "As", "As", "Ti", "Ti", "Ti", "Ti", "Ti", "Ti", "Ti", "Ti", "Ti", "Ti", "Ti", "Ti", "B", "B", "B", "B", "B", "B", "B", "B", "B", "B", "B", "B", "B", "B", "B", "B", "B", "B", "B", "B", "B", "B", "B", "B", "Ti", "Ti", "Ti", "Ti", "Ti", "Ti", "Ti", "Ti", "Ti", "Ti", "Ti", "Ti", "B", "B", "B", "B", "B", "B", "B", "B", "B", "B", "B", "B", "B", "B", "B", "B", "B", "B", "B", "B", "B", "B", "B", "B", "Ti", "Ti", "Ti", "Ti", "Ti", "Ti", "Ti", "Ti", "Ti", "Ti", "Ti", "Ti", "B", "B", "B", "B", "B", "B", "B", "B", "B", "B", "B", "B", "B", "B", "B", "B", "B", "B", "B", "B", "B", "B", "B", "B"], "cartesian_positions_angstrom": [[-1.169, 3.468, -16.439], [1.504, 8.814, -16.433], [-6.179, 11.494, -16.417], [-7.519, 8.804, -16.42], [0.169, 6.145, -16.417], [-0.171, 11.504, -16.416], [-1.507, 8.826, -16.404], [-2.845, 6.15, -16.404], [-4.847, 14.167, -16.4], [-3.179, 11.498, -16.388], [-4.51, 8.816, -16.392], [-5.854, 6.138, -16.388], [-1.059, 1.67, -14.871], [0.393, 2.562, -14.865], [-2.612, 2.587, -14.843], [0.267, 4.356, -14.828], [-0.049, 9.725, -14.83], [-2.736, 4.363, -14.834], [-1.28, 5.26, -14.82], [1.61, 7.029, -14.817], [0.069, 7.935, -14.807], [3.073, 7.918, -14.811], [-6.076, 9.687, -14.797], [1.728, 5.252, -14.794], [-4.755, 12.382, -14.781], [-1.396, 7.044, -14.788], [-5.955, 7.918, -14.79], [-2.943, 7.943, -14.786], [-1.605, 10.625, -14.772], [-1.73, 12.383, -14.776], [-4.627, 10.598, -14.767], [-4.286, 5.256, -14.768], [-3.402, 15.045, -14.76], [-3.289, 13.28, -14.742], [-3.07, 9.717, -14.76], [-4.404, 7.031, -14.764], [-1.148, 3.415, -13.361], [1.541, 8.857, -13.317], [-6.265, 11.462, -13.305], [-7.544, 8.847, -13.314], [-1.463, 8.857, -13.287], [0.162, 6.142, -13.257], [-0.104, 11.509, -13.226], [-2.811, 6.148, -13.244], [-3.212, 11.525, -13.22], [-4.931, 14.187, -13.197], [-5.832, 6.122, -13.194], [-4.497, 8.764, -13.198], [1.468, 7.357, -11.401], [-2.192, 4.415, -11.355], [-6.253, 7.997, -11.304], [-2.704, 8.089, -11.273], [-1.679, 12.114, -11.27], [-5.075, 12.057, -11.254], [-0.462, 2.162, -11.172], [0.762, 10.033, -10.992], [-5.815, 10.046, -9.952], [-2.111, 10.084, -9.916], [-5.975, 6.048, -9.859], [-2.092, 6.221, -9.811], [2.128, 5.811, -9.765], [0.073, 2.06, -8.711], [-0.004, 9.987, -8.643], [0.002, 5.971, -8.52], [-3.982, 10.047, -8.383], [-3.934, 14.055, -8.407], [-4.035, 6.064, -8.39], [0.062, 8.008, -7.147], [-0.06, 3.979, -7.136], [0.034, 0.075, -7.163], [-0.008, 11.997, -7.144], [-4.02, 12.055, -6.992], [-3.989, 8.046, -6.979], [-1.98, 12.029, -5.656], [-6.037, 8.054, -5.655], [1.951, 4.012, -5.671], [2.049, 8.051, -5.704], [-2.036, 3.988, -5.686], [-1.934, 8.031, -5.666], [-2.007, 10.037, -4.256], [-6.022, 6.022, -4.256], [-6.022, 10.037, -4.256], [2.007, 6.022, -4.256], [2.007, 10.037, -4.256], [-2.007, 6.022, -4.256], [0.0, 10.037, -2.844], [-4.015, 6.022, -2.844], [-4.015, 10.037, -2.844], [-4.015, 14.051, -2.844], [0.0, 2.007, -2.844], [0.0, 6.022, -2.844], [0.0, 12.044, -1.422], [-4.015, 8.029, -1.422], [-4.015, 12.044, -1.422], [0.0, 0.0, -1.422], [0.0, 4.015, -1.422], [0.0, 8.029, -1.422], [-2.007, 12.044, 0.0], [-6.022, 8.029, 0.0], [2.007, 4.015, 0.0], [2.007, 8.029, 0.0], [-2.007, 4.015, 0.0], [-2.007, 8.029, 0.0], [-2.007, 10.037, 1.411], [-6.022, 6.022, 1.411], [-6.022, 10.037, 1.411], [2.007, 6.022, 1.411], [2.007, 10.037, 1.411], [-2.007, 6.022, 1.411], [0.0, 10.037, 2.822], [-4.015, 6.022, 2.822], [-4.015, 10.037, 2.822], [-4.015, 14.051, 2.822], [0.0, 2.007, 2.822], [0.0, 6.022, 2.822], [0.0, 12.044, 4.245], [-4.015, 8.029, 4.245], [-4.015, 12.044, 4.245], [0.0, 0.0, 4.245], [0.0, 4.015, 4.245], [0.0, 8.029, 4.245], [-1.998, 12.074, 5.688], [-6.018, 8.037, 5.683], [2.01, 3.97, 5.651], [2.012, 8.008, 5.647], [-2.023, 4.094, 5.655], [-2.01, 8.027, 5.666], [-1.998, 2.046, 6.953], [2.014, 5.971, 7.032], [-2.12, 10.039, 7.068], [-5.895, 10.029, 7.136], [-5.997, 6.055, 7.141], [-2.053, 6.068, 7.161], [0.012, 10.005, 8.312], [-0.025, 2.051, 8.373], [-4.041, 13.968, 8.49], [0.025, 5.946, 8.482], [-3.968, 9.764, 8.619], [-4.033, 6.116, 8.696], [3.797, 8.045, 9.671], [0.097, 8.032, 9.705], [0.031, 11.947, 9.742], [-3.929, 11.863, 9.812], [0.006, 3.948, 9.949], [-4.045, 7.043, 11.086], [-5.928, 11.664, 11.286], [-2.086, 3.806, 11.305], [1.945, 8.152, 11.319], [-1.86, 11.828, 11.328], [-1.578, 8.345, 11.373], [-6.635, 8.264, 11.4], [-3.934, 4.883, 13.198], [-4.292, 10.256, 13.224], [0.841, 2.194, 13.234], [1.756, 10.213, 13.258], [-1.261, 10.225, 13.272], [0.376, 7.628, 13.281], [-0.943, 4.934, 13.268], [3.477, 7.599, 13.296], [-2.929, 12.988, 13.277], [2.076, 5.007, 13.309], [-2.641, 7.571, 13.348], [-5.538, 7.554, 13.361], [0.194, 11.149, 14.784], [-0.804, 3.125, 14.777], [-0.68, 1.352, 14.785], [0.652, 4.033, 14.782], [-2.823, 11.154, 14.795], [-2.359, 4.012, 14.804], [-4.373, 12.061, 14.788], [0.309, 9.37, 14.813], [-1.36, 12.045, 14.805], [-5.828, 11.166, 14.81], [-2.698, 9.378, 14.82], [-5.693, 9.381, 14.824], [1.869, 8.48, 14.83], [-2.491, 5.779, 14.814], [0.52, 5.823, 14.812], [1.984, 6.73, 14.828], [-1.036, 6.699, 14.822], [-5.488, 5.781, 14.826], [-4.484, 13.852, 14.826], [-7.151, 8.486, 14.843], [-1.156, 8.476, 14.852], [-3.021, 14.735, 14.84], [-4.151, 8.487, 14.852], [-4.032, 6.671, 14.86], [1.763, 10.272, 16.419], [0.761, 2.246, 16.418], [-0.917, 4.908, 16.418], [-1.252, 10.271, 16.427], [-4.263, 10.277, 16.426], [2.092, 4.92, 16.423], [-3.929, 4.899, 16.427], [-2.926, 12.942, 16.429], [0.423, 7.592, 16.433], [3.434, 7.597, 16.437], [-2.59, 7.587, 16.447], [-5.598, 7.592, 16.45], [-2.819, 11.159, 18.041], [-1.144, 8.482, 18.045], [0.527, 5.805, 18.042], [-5.83, 11.16, 18.041], [-4.156, 8.484, 18.049], [-2.482, 5.802, 18.043], [-0.808, 3.129, 18.038], [-7.165, 8.485, 18.049], [-5.495, 5.803, 18.045], [0.195, 11.156, 18.041], [1.868, 8.484, 18.045], [-4.492, 13.836, 18.045], [-2.694, 9.38, 18.043], [-1.022, 6.7, 18.044], [0.652, 4.028, 18.039], [-5.705, 9.382, 18.044], [-4.034, 6.7, 18.048], [-2.358, 4.024, 18.038], [-0.686, 1.352, 18.039], [-3.031, 14.732, 18.046], [-1.358, 12.054, 18.04], [0.318, 9.379, 18.042], [1.988, 6.704, 18.044], [-4.369, 12.057, 18.04], [-4.264, 10.272, 19.656], [-2.59, 7.59, 19.651], [-0.915, 4.915, 19.652], [0.758, 2.24, 19.657], [-5.602, 7.594, 19.655], [-3.927, 4.915, 19.649], [1.766, 10.269, 19.651], [3.434, 7.594, 19.656], [-2.925, 12.945, 19.656], [-1.25, 10.269, 19.65], [0.424, 7.591, 19.652], [2.095, 4.916, 19.657], [-2.819, 11.161, 21.258], [-1.142, 8.48, 21.253], [0.531, 5.802, 21.268], [-5.83, 11.16, 21.272], [-4.158, 8.484, 21.26], [-2.482, 5.804, 21.262], [-0.808, 3.129, 21.266], [-7.168, 8.484, 21.272], [-5.496, 5.808, 21.266], [0.196, 11.16, 21.258], [1.87, 8.481, 21.267], [-4.492, 13.836, 21.273], [-2.697, 9.38, 21.257], [-1.02, 6.699, 21.26], [0.653, 4.025, 21.273], [-5.708, 9.381, 21.268], [-4.036, 6.703, 21.259], [-2.358, 4.027, 21.262], [-0.685, 1.35, 21.27], [-3.03, 14.734, 21.27], [-1.358, 12.06, 21.259], [0.319, 9.378, 21.256], [1.992, 6.701, 21.269], [-4.369, 12.058, 21.269]]}}, {"contact_face": "(10-10)", "contact_strains_percent": [4.9, -1.5], "area_angstrom2": 80.6, "formula": "Al20As46B80Ga20Ti48", "electron_barrier_eV": 0.8, "hole_barrier_eV": 0.94, "interface_energy_J_per_m2": 2.37, "k_mesh": [4, 4, 1], "largest_force_eV_per_angstrom": 0.093, "relaxation_settled": true, "thickest_mixed_layer_angstrom": 0.0, "contact_atoms": 128, "contact_atoms_over_3.6_angstrom_from_the_semiconductors": 85, "structure_from_the_learned_potential": {"lattice_angstrom": [[4.015, 8.029, 0.0], [-8.029, 4.015, 0.0], [-3.401, -0.61, 38.909]], "species": ["Ti", "Ti", "Ti", "Ti", "Ti", "Ti", "Ti", "Ti", "B", "B", "B", "B", "B", "B", "B", "B", "B", "B", "B", "B", "B", "B", "B", "B", "Ti", "Ti", "Ti", "Ti", "Ti", "Ti", "Ti", "Ti", "As", "As", "As", "As", "As", "Al", "Al", "Al", "Al", "Al", "As", "As", "As", "As", "As", "Ga", "Ga", "Ga", "Ga", "Ga", "As", "As", "As", "As", "As", "Al", "Al", "Al", "Al", "Al", "As", "As", "As", "As", "As", "Ga", "Ga", "Ga", "Ga", "Ga", "As", "As", "As", "As", "As", "Al", "Al", "Al", "Al", "Al", "As", "As", "As", "As", "As", "Ga", "Ga", "Ga", "Ga", "Ga", "As", "As", "As", "As", "As", "Al", "Al", "Al", "Al", "Al", "As", "As", "As", "As", "As", "Ga", "Ga", "Ga", "Ga", "Ga", "As", "As", "As", "As", "As", "As", "Ti", "Ti", "Ti", "Ti", "Ti", "Ti", "Ti", "Ti", "B", "B", "B", "B", "B", "B", "B", "B", "B", "B", "B", "B", "B", "B", "B", "B", "Ti", "Ti", "Ti", "Ti", "Ti", "Ti", "Ti", "Ti", "B", "B", "B", "B", "B", "B", "B", "B", "B", "B", "B", "B", "B", "B", "B", "B", "Ti", "Ti", "Ti", "Ti", "Ti", "Ti", "Ti", "Ti", "B", "B", "B", "B", "B", "B", "B", "B", "B", "B", "B", "B", "B", "B", "B", "B", "Ti", "Ti", "Ti", "Ti", "Ti", "Ti", "Ti", "Ti", "B", "B", "B", "B", "B", "B", "B", "B", "B", "B", "B", "B", "B", "B", "B", "B"], "cartesian_positions_angstrom": [[1.165, 7.674, -15.383], [-0.841, 3.654, -15.378], [0.156, 0.649, -15.372], [2.177, 4.666, -15.371], [-3.854, 2.651, -15.365], [-2.853, 9.682, -15.364], [-4.848, 5.666, -15.363], [-1.844, 6.673, -15.364], [1.163, 2.645, -14.524], [0.168, 5.678, -14.519], [-1.846, 1.638, -14.504], [-5.866, 3.664, -14.492], [-0.836, 8.671, -14.494], [3.159, 6.685, -14.479], [-2.846, 4.653, -14.473], [-3.841, 7.675, -14.471], [-2.336, 8.177, -13.678], [-1.351, 5.165, -13.651], [-5.348, 7.167, -13.648], [1.672, 6.172, -13.648], [-3.363, 11.208, -13.647], [-4.356, 4.159, -13.634], [0.651, 9.167, -13.63], [-0.338, 2.146, -13.637], [0.675, 4.161, -12.916], [-6.353, 5.197, -12.836], [-0.268, 7.16, -12.818], [-2.325, 3.088, -12.805], [-1.369, 10.183, -12.812], [-4.331, 9.202, -12.794], [-3.332, 6.176, -12.758], [2.557, 8.198, -12.723], [-1.151, 4.923, -11.469], [-4.317, 4.045, -11.452], [-5.494, 7.388, -11.458], [-3.433, 11.381, -11.469], [-2.145, 8.163, -11.324], [-2.021, 1.622, -10.241], [2.008, 6.788, -10.213], [-5.978, 5.553, -9.898], [-2.089, 10.052, -9.718], [-1.98, 6.33, -9.65], [-0.051, 1.952, -8.645], [-3.935, 1.99, -8.573], [0.158, 6.12, -8.543], [-4.208, 10.053, -8.523], [-4.043, 5.994, -8.427], [0.027, 4.0, -7.209], [-0.012, 0.024, -7.096], [0.017, 8.064, -7.059], [-4.097, 8.057, -7.065], [-3.952, 3.959, -7.057], [-6.008, 4.005, -5.688], [1.952, 4.009, -5.666], [2.019, 8.043, -5.645], [-1.942, 4.008, -5.69], [-2.034, 8.04, -5.688], [-2.007, 10.037, -4.256], [-6.022, 6.022, -4.256], [2.007, 6.022, -4.256], [-2.007, 2.007, -4.256], [-2.007, 6.022, -4.256], [0.0, 10.037, -2.844], [-4.015, 6.022, -2.844], [-4.015, 10.037, -2.844], [0.0, 2.007, -2.844], [0.0, 6.022, -2.844], [-4.015, 4.015, -1.422], [-4.015, 8.029, -1.422], [0.0, 0.0, -1.422], [0.0, 4.015, -1.422], [0.0, 8.029, -1.422], [-6.022, 4.015, 0.0], [2.007, 4.015, 0.0], [2.007, 8.029, 0.0], [-2.007, 4.015, 0.0], [-2.007, 8.029, 0.0], [-2.007, 10.037, 1.411], [-6.022, 6.022, 1.411], [2.007, 6.022, 1.411], [-2.007, 2.007, 1.411], [-2.007, 6.022, 1.411], [0.0, 10.037, 2.822], [-4.015, 6.022, 2.822], [-4.015, 10.037, 2.822], [0.0, 2.007, 2.822], [0.0, 6.022, 2.822], [-4.015, 4.015, 4.245], [-4.015, 8.029, 4.245], [0.0, 0.0, 4.245], [0.0, 4.015, 4.245], [0.0, 8.029, 4.245], [-6.014, 3.953, 5.644], [1.999, 4.051, 5.698], [1.993, 8.08, 5.661], [-1.996, 4.01, 5.689], [-2.002, 7.984, 5.681], [-6.061, 5.972, 7.001], [-1.948, 9.975, 7.085], [-1.987, 5.994, 7.121], [-2.045, 2.029, 7.124], [1.971, 6.119, 7.095], [-4.056, 5.921, 8.433], [-3.979, 10.128, 8.442], [-0.014, 1.924, 8.493], [-0.017, 6.11, 8.613], [0.006, 10.018, 8.615], [-4.735, 8.035, 9.349], [0.852, 3.996, 9.415], [-4.784, 4.024, 9.884], [-7.361, 4.004, 9.931], [0.392, 8.053, 10.158], [2.77, 7.037, 11.751], [-2.209, 2.076, 11.768], [-3.187, 5.063, 11.772], [-1.326, 9.134, 11.79], [0.786, 3.032, 11.815], [-4.223, 8.048, 11.815], [0.76, 8.061, 13.035], [-0.208, 1.034, 13.091], [-4.255, 3.044, 13.106], [-2.233, 7.063, 13.118], [-1.21, 4.063, 13.122], [-5.256, 6.051, 13.133], [1.782, 5.051, 13.131], [-3.246, 10.078, 13.144], [-0.223, 6.066, 13.889], [-6.25, 4.05, 13.91], [-2.231, 2.041, 13.909], [2.782, 7.07, 13.945], [-1.229, 9.063, 13.949], [-3.244, 5.044, 13.956], [-4.246, 8.061, 13.98], [0.777, 3.053, 13.986], [0.278, 9.569, 14.78], [1.269, 6.566, 14.784], [-0.731, 2.542, 14.793], [-1.727, 5.559, 14.795], [-3.737, 11.587, 14.8], [-4.752, 4.544, 14.802], [-2.741, 8.563, 14.802], [-5.745, 7.564, 14.81], [2.283, 8.569, 15.654], [-2.737, 3.546, 15.66], [-0.729, 7.56, 15.664], [-4.745, 9.576, 15.669], [-3.741, 6.556, 15.671], [-1.735, 10.575, 15.669], [0.274, 4.561, 15.671], [-6.751, 5.554, 15.674], [0.276, 9.567, 16.548], [1.276, 6.567, 16.555], [-3.743, 11.582, 16.561], [-2.736, 8.566, 16.563], [-1.733, 5.557, 16.559], [-0.731, 2.544, 16.557], [-5.748, 7.564, 16.568], [-4.744, 4.55, 16.562], [-1.23, 9.069, 17.42], [-0.228, 6.061, 17.423], [2.781, 7.065, 17.424], [-4.243, 8.066, 17.428], [-3.239, 5.054, 17.425], [-2.236, 2.042, 17.42], [0.774, 3.048, 17.425], [-6.251, 4.051, 17.426], [-2.235, 7.062, 18.292], [-1.232, 4.051, 18.291], [1.78, 5.058, 18.293], [-5.245, 6.059, 18.295], [-4.241, 3.047, 18.29], [0.777, 8.067, 18.29], [-0.228, 1.041, 18.293], [-3.239, 10.074, 18.293], [-1.231, 9.07, 19.167], [-0.227, 6.06, 19.169], [2.783, 7.063, 19.171], [-4.243, 8.067, 19.172], [-3.239, 5.054, 19.171], [-2.235, 2.043, 19.167], [0.775, 3.048, 19.171], [-6.251, 4.051, 19.171], [-2.738, 8.569, 20.035], [-1.732, 5.558, 20.036], [1.277, 6.562, 20.038], [-5.751, 7.565, 20.039], [-4.747, 4.553, 20.037], [0.274, 9.571, 20.034], [-0.728, 2.546, 20.036], [-3.74, 11.579, 20.04], [-3.743, 6.562, 20.908], [-2.736, 3.55, 20.907], [0.275, 4.555, 20.916], [-6.752, 5.558, 20.918], [-1.733, 10.576, 20.911], [-0.729, 7.565, 20.907], [2.284, 8.568, 20.909], [-4.745, 9.573, 20.915], [-2.738, 8.568, 21.781], [-1.732, 5.56, 21.782], [1.277, 6.564, 21.787], [-5.749, 7.565, 21.787], [-4.747, 4.553, 21.783], [0.274, 9.569, 21.778], [-0.727, 2.546, 21.783], [-3.739, 11.578, 21.789], [-4.243, 8.066, 22.645], [-3.241, 5.058, 22.636], [-0.229, 6.068, 22.652], [0.776, 3.047, 22.656], [-6.249, 4.05, 22.66], [-1.232, 9.066, 22.642], [-2.231, 2.04, 22.637], [2.782, 7.066, 22.654]]}, "structure_relaxed_in_r2scan": {"lattice_angstrom": [[4.015, 8.029, 0.0], [-8.029, 4.015, 0.0], [-3.406, -0.606, 38.896]], "species": ["Ti", "Ti", "Ti", "Ti", "Ti", "Ti", "Ti", "Ti", "B", "B", "B", "B", "B", "B", "B", "B", "B", "B", "B", "B", "B", "B", "B", "B", "Ti", "Ti", "Ti", "Ti", "Ti", "Ti", "Ti", "Ti", "As", "As", "As", "As", "As", "Al", "Al", "Al", "Al", "Al", "As", "As", "As", "As", "As", "Ga", "Ga", "Ga", "Ga", "Ga", "As", "As", "As", "As", "As", "Al", "Al", "Al", "Al", "Al", "As", "As", "As", "As", "As", "Ga", "Ga", "Ga", "Ga", "Ga", "As", "As", "As", "As", "As", "Al", "Al", "Al", "Al", "Al", "As", "As", "As", "As", "As", "Ga", "Ga", "Ga", "Ga", "Ga", "As", "As", "As", "As", "As", "Al", "Al", "Al", "Al", "Al", "As", "As", "As", "As", "As", "Ga", "Ga", "Ga", "Ga", "Ga", "As", "As", "As", "As", "As", "As", "Ti", "Ti", "Ti", "Ti", "Ti", "Ti", "Ti", "Ti", "B", "B", "B", "B", "B", "B", "B", "B", "B", "B", "B", "B", "B", "B", "B", "B", "Ti", "Ti", "Ti", "Ti", "Ti", "Ti", "Ti", "Ti", "B", "B", "B", "B", "B", "B", "B", "B", "B", "B", "B", "B", "B", "B", "B", "B", "Ti", "Ti", "Ti", "Ti", "Ti", "Ti", "Ti", "Ti", "B", "B", "B", "B", "B", "B", "B", "B", "B", "B", "B", "B", "B", "B", "B", "B", "Ti", "Ti", "Ti", "Ti", "Ti", "Ti", "Ti", "Ti", "B", "B", "B", "B", "B", "B", "B", "B", "B", "B", "B", "B", "B", "B", "B", "B"], "cartesian_positions_angstrom": [[1.17, 7.676, -15.365], [-0.833, 3.649, -15.367], [0.158, 0.65, -15.359], [2.183, 4.665, -15.371], [-3.844, 2.637, -15.359], [-2.845, 9.676, -15.362], [-4.836, 5.667, -15.354], [-1.842, 6.669, -15.357], [1.176, 2.643, -14.506], [0.174, 5.677, -14.5], [-1.84, 1.638, -14.492], [-5.86, 3.659, -14.47], [-0.834, 8.667, -14.484], [3.169, 6.684, -14.47], [-2.836, 4.648, -14.462], [-3.838, 7.674, -14.473], [-2.337, 8.172, -13.684], [-1.34, 5.174, -13.638], [-5.342, 7.161, -13.654], [1.682, 6.161, -13.64], [-3.351, 11.195, -13.638], [-4.349, 4.152, -13.626], [0.655, 9.165, -13.638], [-0.325, 2.16, -13.641], [0.695, 4.177, -12.897], [-6.343, 5.204, -12.791], [-0.271, 7.167, -12.809], [-2.296, 3.073, -12.786], [-1.368, 10.164, -12.781], [-4.323, 9.195, -12.804], [-3.332, 6.164, -12.747], [2.553, 8.206, -12.713], [-1.13, 4.924, -11.464], [-4.308, 4.041, -11.465], [-5.453, 7.332, -11.49], [-3.457, 11.39, -11.462], [-2.133, 8.173, -11.31], [-2.032, 1.655, -10.276], [1.989, 6.773, -10.18], [-6.04, 5.528, -9.896], [-2.055, 10.116, -9.759], [-1.988, 6.332, -9.66], [-0.085, 1.973, -8.623], [-3.925, 1.994, -8.565], [0.138, 6.115, -8.512], [-4.18, 10.049, -8.528], [-4.068, 5.988, -8.449], [0.011, 3.998, -7.186], [-0.016, 0.026, -7.101], [0.01, 8.076, -7.049], [-4.098, 8.048, -7.075], [-3.956, 3.964, -7.064], [-6.013, 4.007, -5.688], [1.954, 4.008, -5.663], [2.017, 8.041, -5.643], [-1.955, 4.013, -5.676], [-2.04, 8.037, -5.687], [-2.007, 10.037, -4.256], [-6.022, 6.022, -4.256], [2.007, 6.022, -4.256], [-2.007, 2.007, -4.256], [-2.007, 6.022, -4.256], [0.0, 10.037, -2.844], [-4.015, 6.022, -2.844], [-4.015, 10.037, -2.844], [0.0, 2.007, -2.844], [0.0, 6.022, -2.844], [-4.015, 4.015, -1.422], [-4.015, 8.029, -1.422], [0.0, 0.0, -1.422], [0.0, 4.015, -1.422], [0.0, 8.029, -1.422], [-6.022, 4.015, 0.0], [2.007, 4.015, 0.0], [2.007, 8.029, 0.0], [-2.007, 4.015, 0.0], [-2.007, 8.029, 0.0], [-2.007, 10.037, 1.411], [-6.022, 6.022, 1.411], [2.007, 6.022, 1.411], [-2.007, 2.007, 1.411], [-2.007, 6.022, 1.411], [0.0, 10.037, 2.822], [-4.015, 6.022, 2.822], [-4.015, 10.037, 2.822], [0.0, 2.007, 2.822], [0.0, 6.022, 2.822], [-4.015, 4.015, 4.245], [-4.015, 8.029, 4.245], [0.0, 0.0, 4.245], [0.0, 4.015, 4.245], [0.0, 8.029, 4.245], [-6.017, 3.956, 5.638], [1.999, 4.054, 5.683], [1.992, 8.083, 5.65], [-2.0, 4.012, 5.669], [-2.002, 7.984, 5.665], [-6.058, 5.98, 6.997], [-1.963, 9.971, 7.074], [-1.986, 5.991, 7.106], [-2.049, 2.037, 7.111], [1.97, 6.121, 7.088], [-4.047, 5.931, 8.416], [-3.985, 10.129, 8.431], [-0.024, 1.928, 8.482], [-0.022, 6.094, 8.588], [-0.004, 10.02, 8.584], [-4.723, 8.04, 9.394], [0.847, 3.99, 9.437], [-4.788, 4.015, 9.835], [-7.334, 4.015, 9.917], [0.387, 8.052, 10.142], [2.813, 7.043, 11.8], [-2.205, 2.081, 11.765], [-3.208, 5.051, 11.805], [-1.334, 9.12, 11.816], [0.794, 3.02, 11.839], [-4.241, 8.034, 11.819], [0.768, 8.055, 13.014], [-0.208, 1.03, 13.107], [-4.26, 3.044, 13.112], [-2.239, 7.055, 13.133], [-1.216, 4.071, 13.136], [-5.25, 6.058, 13.153], [1.785, 5.062, 13.143], [-3.242, 10.084, 13.168], [-0.223, 6.066, 13.919], [-6.25, 4.048, 13.934], [-2.232, 2.052, 13.912], [2.791, 7.072, 13.964], [-1.224, 9.057, 13.96], [-3.245, 5.044, 13.966], [-4.245, 8.066, 13.988], [0.774, 3.054, 13.992], [0.28, 9.563, 14.781], [1.271, 6.569, 14.794], [-0.73, 2.547, 14.801], [-1.723, 5.563, 14.809], [-3.732, 11.586, 14.82], [-4.752, 4.545, 14.813], [-2.73, 8.568, 14.81], [-5.75, 7.568, 14.814], [2.287, 8.568, 15.662], [-2.735, 3.551, 15.668], [-0.728, 7.558, 15.671], [-4.746, 9.587, 15.682], [-3.736, 6.549, 15.677], [-1.733, 10.578, 15.681], [0.275, 4.569, 15.682], [-6.746, 5.551, 15.689], [0.281, 9.568, 16.548], [1.279, 6.57, 16.558], [-3.742, 11.583, 16.569], [-2.734, 8.568, 16.566], [-1.732, 5.558, 16.565], [-0.731, 2.543, 16.557], [-5.748, 7.565, 16.571], [-4.74, 4.551, 16.567], [-1.226, 9.068, 17.42], [-0.226, 6.065, 17.425], [2.783, 7.068, 17.429], [-4.241, 8.069, 17.426], [-3.237, 5.054, 17.429], [-2.234, 2.043, 17.42], [0.776, 3.051, 17.424], [-6.248, 4.052, 17.429], [-2.237, 7.063, 18.289], [-1.231, 4.051, 18.286], [1.783, 5.059, 18.29], [-5.241, 6.06, 18.29], [-4.237, 3.047, 18.287], [0.78, 8.07, 18.288], [-0.227, 1.043, 18.292], [-3.24, 10.073, 18.291], [-1.228, 9.07, 19.17], [-0.225, 6.06, 19.174], [2.784, 7.066, 19.178], [-4.242, 8.068, 19.174], [-3.237, 5.055, 19.176], [-2.232, 2.044, 19.17], [0.776, 3.049, 19.174], [-6.247, 4.051, 19.178], [-2.735, 8.57, 20.034], [-1.731, 5.56, 20.035], [1.28, 6.565, 20.04], [-5.747, 7.566, 20.035], [-4.744, 4.553, 20.038], [0.276, 9.571, 20.034], [-0.727, 2.548, 20.035], [-3.739, 11.579, 20.043], [-3.741, 6.562, 20.916], [-2.736, 3.55, 20.918], [0.274, 4.555, 20.918], [-6.751, 5.556, 20.918], [-1.73, 10.576, 20.921], [-0.727, 7.567, 20.918], [2.286, 8.569, 20.918], [-4.744, 9.572, 20.918], [-2.737, 8.567, 21.781], [-1.731, 5.562, 21.783], [1.28, 6.563, 21.791], [-5.746, 7.568, 21.785], [-4.745, 4.555, 21.788], [0.278, 9.569, 21.781], [-0.725, 2.546, 21.783], [-3.737, 11.579, 21.797], [-4.243, 8.068, 22.645], [-3.241, 5.062, 22.641], [-0.226, 6.066, 22.654], [0.778, 3.044, 22.649], [-6.247, 4.054, 22.662], [-1.23, 9.066, 22.646], [-2.226, 2.041, 22.64], [2.784, 7.067, 22.662]]}}, {"contact_face": "(0001)", "contact_strains_percent": [-0.7, -4.4], "area_angstrom2": 112.8, "formula": "Al28As64B120Ga29Ti75", "electron_barrier_eV": 1.01, "hole_barrier_eV": 0.73, "interface_energy_J_per_m2": 2.14, "rough_electron_barriers_at_the_semiconductors_upper_and_lower_faces_from_the_field_in_its_middle_eV": [1.06, 0.96], "k_mesh": [4, 2, 1], "largest_force_eV_per_angstrom": 0.11, "relaxation_settled": true, "thickest_mixed_layer_angstrom": 0.0, "contact_atoms": 195, "contact_atoms_over_3.6_angstrom_from_the_semiconductors": 157, "structure_from_the_learned_potential": {"lattice_angstrom": [[4.015, 8.029, 0.0], [-12.044, 4.015, 0.0], [6.785, -0.435, 39.426]], "species": ["Ti", "Ti", "Ti", "Ti", "Ti", "Ti", "Ti", "Ti", "Ti", "Ti", "Ti", "Ti", "Ti", "Ti", "Ti", "B", "B", "B", "B", "B", "B", "B", "B", "B", "B", "B", "B", "B", "B", "B", "B", "B", "B", "B", "B", "B", "B", "B", "B", "B", "B", "B", "B", "B", "B", "Ti", "Ti", "Ti", "Ti", "Ti", "Ti", "Ti", "Ti", "Ti", "Ti", "Ti", "Ti", "Ti", "Ti", "Ti", "As", "As", "As", "As", "As", "As", "As", "As", "Al", "Al", "Al", "Al", "Al", "Al", "Al", "As", "As", "As", "As", "As", "As", "As", "Ga", "Ga", "Ga", "Ga", "Ga", "Ga", "Ga", "As", "As", "As", "As", "As", "As", "As", "Al", "Al", "Al", "Al", "Al", "Al", "Al", "As", "As", "As", "As", "As", "As", "As", "Ga", "Ga", "Ga", "Ga", "Ga", "Ga", "Ga", "As", "As", "As", "As", "As", "As", "As", "Al", "Al", "Al", "Al", "Al", "Al", "Al", "As", "As", "As", "As", "As", "As", "As", "Ga", "Ga", "Ga", "Ga", "Ga", "Ga", "Ga", "As", "As", "As", "As", "As", "As", "As", "Al", "Al", "Al", "Al", "Al", "Al", "Al", "As", "As", "As", "As", "As", "As", "As", "Ga", "Ga", "Ga", "Ga", "Ga", "Ga", "Ga", "Ga", "As", "As", "As", "As", "As", "As", "As", "Ti", "Ti", "Ti", "Ti", "Ti", "Ti", "Ti", "Ti", "Ti", "Ti", "Ti", "Ti", "Ti", "Ti", "Ti", "B", "B", "B", "B", "B", "B", "B", "B", "B", "B", "B", "B", "B", "B", "B", "B", "B", "B", "B", "B", "B", "B", "B", "B", "B", "B", "B", "B", "B", "B", "Ti", "Ti", "Ti", "Ti", "Ti", "Ti", "Ti", "Ti", "Ti", "Ti", "Ti", "Ti", "Ti", "Ti", "Ti", "B", "B", "B", "B", "B", "B", "B", "B", "B", "B", "B", "B", "B", "B", "B", "B", "B", "B", "B", "B", "B", "B", "B", "B", "B", "B", "B", "B", "B", "B", "Ti", "Ti", "Ti", "Ti", "Ti", "Ti", "Ti", "Ti", "Ti", "Ti", "Ti", "Ti", "Ti", "Ti", "Ti", "B", "B", "B", "B", "B", "B", "B", "B", "B", "B", "B", "B", "B", "B", "B", "B", "B", "B", "B", "B", "B", "B", "B", "B", "B", "B", "B", "B", "B", "B"], "cartesian_positions_angstrom": [[-6.333, 7.515, -16.53], [-7.669, 4.83, -16.525], [2.502, 8.342, -16.523], [-7.939, 9.93, -16.524], [-10.609, 4.586, -16.523], [-9.283, 7.257, -16.52], [-3.388, 7.79, -16.514], [-4.993, 10.197, -16.518], [-4.721, 5.105, -16.511], [-0.445, 8.066, -16.512], [-6.065, 2.434, -16.507], [1.163, 5.655, -16.508], [-3.118, 2.722, -16.504], [-0.173, 2.997, -16.503], [-1.778, 5.389, -16.498], [-7.764, 6.511, -14.944], [-8.02, 11.634, -14.944], [-7.852, 8.222, -14.932], [-6.24, 5.798, -14.93], [-4.919, 8.5, -14.922], [-4.831, 6.8, -14.915], [-6.434, 9.21, -14.92], [1.084, 7.358, -14.919], [-3.02, 1.033, -14.909], [-6.506, 10.911, -14.912], [-0.075, 1.311, -14.912], [-9.181, 5.546, -14.907], [2.608, 6.637, -14.91], [-9.1, 3.854, -14.904], [-6.157, 4.11, -14.895], [-1.966, 8.77, -14.894], [-1.599, 2.031, -14.897], [-4.555, 1.725, -14.892], [-3.298, 6.106, -14.889], [-1.877, 7.088, -14.888], [-3.499, 9.475, -14.888], [-10.696, 6.295, -14.892], [-9.366, 8.95, -14.888], [-0.34, 6.383, -14.885], [1.264, 3.973, -14.878], [-7.579, 3.137, -14.876], [-4.632, 3.419, -14.875], [-3.209, 4.41, -14.866], [-1.681, 3.718, -14.865], [-0.259, 4.692, -14.853], [2.54, 8.362, -13.425], [-6.389, 7.458, -13.403], [-10.644, 4.593, -13.371], [-0.395, 8.068, -13.337], [-9.197, 7.208, -13.328], [-7.912, 9.905, -13.325], [-3.465, 7.802, -13.309], [-4.732, 5.131, -13.298], [-6.078, 2.371, -13.287], [-1.788, 5.467, -13.283], [-3.13, 2.709, -13.283], [-5.042, 10.194, -13.285], [1.202, 5.716, -13.278], [-7.647, 4.816, -13.273], [-0.146, 3.038, -13.234], [-8.104, 11.653, -11.428], [-5.399, 8.338, -11.365], [-5.768, 3.972, -11.335], [1.689, 4.06, -11.316], [-1.926, 3.898, -11.317], [-1.936, 8.002, -11.303], [-9.24, 4.12, -11.298], [1.29, 7.929, -11.263], [-7.015, 6.233, -10.978], [-10.115, 6.031, -9.917], [-5.883, 10.183, -9.861], [-2.172, 1.934, -9.862], [-6.029, 2.006, -9.845], [1.89, 5.983, -9.799], [-2.113, 5.973, -9.793], [-4.255, 6.039, -8.684], [-8.018, 6.129, -8.651], [-0.09, 1.938, -8.551], [-8.008, 10.0, -8.55], [-0.085, 5.978, -8.409], [-4.075, 2.046, -8.402], [-3.964, 10.053, -8.409], [-3.991, 7.918, -7.137], [-7.969, 4.1, -7.141], [-4.02, 4.173, -7.126], [-7.986, 8.034, -7.098], [-8.022, 12.004, -7.096], [-0.032, 3.945, -7.055], [-0.026, 8.022, -7.029], [-10.006, 4.031, -5.704], [2.022, 4.0, -5.687], [-6.007, 4.043, -5.666], [-5.993, 8.024, -5.671], [2.02, 8.02, -5.666], [-2.036, 4.009, -5.658], [-2.03, 8.023, -5.644], [-6.022, 10.037, -4.256], [-10.037, 6.022, -4.256], [-6.022, 2.007, -4.256], [-6.022, 6.022, -4.256], [2.007, 6.022, -4.256], [-2.007, 2.007, -4.256], [-2.007, 6.022, -4.256], [-4.015, 10.037, -2.844], [-8.029, 6.022, -2.844], [-4.015, 2.007, -2.844], [-4.015, 6.022, -2.844], [-8.029, 10.037, -2.844], [0.0, 2.007, -2.844], [0.0, 6.022, -2.844], [-8.029, 4.015, -1.422], [-8.029, 8.029, -1.422], [-4.015, 4.015, -1.422], [-4.015, 8.029, -1.422], [0.0, 0.0, -1.422], [0.0, 4.015, -1.422], [0.0, 8.029, -1.422], [-10.037, 4.015, 0.0], [2.007, 4.015, 0.0], [-6.022, 4.015, 0.0], [-6.022, 8.029, 0.0], [2.007, 8.029, 0.0], [-2.007, 4.015, 0.0], [-2.007, 8.029, 0.0], [-6.022, 10.037, 1.411], [-10.037, 6.022, 1.411], [-6.022, 2.007, 1.411], [-6.022, 6.022, 1.411], [2.007, 6.022, 1.411], [-2.007, 2.007, 1.411], [-2.007, 6.022, 1.411], [-4.015, 10.037, 2.822], [-8.029, 6.022, 2.822], [-4.015, 2.007, 2.822], [-4.015, 6.022, 2.822], [-8.029, 10.037, 2.822], [0.0, 2.007, 2.822], [0.0, 6.022, 2.822], [-8.029, 4.015, 4.245], [-8.029, 8.029, 4.245], [-4.015, 4.015, 4.245], [-4.015, 8.029, 4.245], [0.0, 0.0, 4.245], [0.0, 4.015, 4.245], [0.0, 8.029, 4.245], [-10.05, 4.027, 5.717], [2.015, 3.952, 5.692], [-6.021, 4.041, 5.622], [-6.02, 8.054, 5.714], [2.006, 7.953, 5.661], [-2.003, 4.029, 5.617], [-2.005, 8.058, 5.708], [-1.889, 1.99, 6.947], [-1.932, 6.0, 7.059], [-6.089, 2.1, 7.075], [-6.078, 6.004, 7.073], [1.955, 5.938, 7.105], [-6.072, 10.062, 7.164], [-10.053, 6.006, 7.228], [-3.979, 2.006, 8.267], [-3.97, 6.01, 8.352], [-7.955, 5.647, 8.503], [-0.075, 2.364, 8.48], [-8.145, 9.974, 8.574], [-4.064, 10.249, 8.606], [0.005, 5.951, 8.632], [-0.333, 0.204, 9.386], [-3.723, 3.974, 9.591], [-3.968, 8.052, 9.618], [-0.1, 8.126, 9.724], [-7.381, 5.862, 10.846], [0.269, 4.993, 10.922], [-8.346, 9.267, 10.932], [-8.399, 2.959, 10.975], [-9.862, 7.076, 11.144], [-5.862, 8.105, 11.19], [1.852, 8.251, 11.193], [-2.071, 8.173, 11.223], [-1.982, 3.652, 11.263], [-5.417, 4.035, 11.279], [-10.874, 4.146, 11.281], [0.438, 7.072, 13.114], [3.41, 7.333, 13.127], [-4.11, 9.187, 13.13], [-5.486, 6.47, 13.146], [0.76, 2.014, 13.165], [-1.156, 9.575, 13.16], [2.058, 4.698, 13.174], [-2.206, 1.792, 13.178], [-6.872, 3.891, 13.203], [-2.499, 6.743, 13.22], [-3.799, 4.152, 13.224], [-7.032, 9.002, 13.243], [-8.425, 6.295, 13.256], [-9.674, 3.582, 13.268], [-0.867, 4.45, 13.276], [0.358, 8.792, 14.73], [-0.709, 1.023, 14.743], [1.882, 8.081, 14.744], [-1.061, 7.813, 14.744], [1.965, 6.392, 14.75], [-4.011, 7.519, 14.754], [-2.589, 8.508, 14.753], [-2.669, 10.202, 14.762], [-3.734, 2.46, 14.768], [-6.952, 7.265, 14.775], [-5.529, 8.23, 14.777], [-0.778, 2.721, 14.777], [-5.272, 3.165, 14.783], [-8.476, 7.991, 14.784], [-11.234, 4.327, 14.786], [-3.937, 5.825, 14.787], [-8.557, 9.69, 14.787], [-7.132, 10.663, 14.789], [0.638, 3.707, 14.79], [-5.358, 4.849, 14.792], [0.555, 5.411, 14.793], [-5.606, 9.925, 14.794], [-9.822, 5.309, 14.795], [-0.973, 6.122, 14.796], [-6.88, 5.568, 14.799], [-9.896, 7.011, 14.805], [-8.206, 2.876, 14.808], [-2.307, 3.432, 14.812], [-2.396, 5.124, 14.814], [-8.298, 4.59, 14.819], [-1.153, 9.494, 16.386], [0.455, 7.103, 16.387], [-2.224, 1.732, 16.392], [-2.492, 6.828, 16.395], [3.39, 7.364, 16.396], [-4.094, 9.218, 16.398], [-5.438, 6.551, 16.402], [0.716, 2.006, 16.405], [-7.041, 8.962, 16.405], [2.059, 4.693, 16.407], [-3.834, 4.141, 16.408], [-6.776, 3.87, 16.41], [-0.88, 4.417, 16.408], [-9.722, 3.606, 16.411], [-8.382, 6.291, 16.414], [-3.736, 2.451, 18.029], [-2.398, 5.129, 18.032], [-5.344, 4.859, 18.033], [-8.288, 4.592, 18.036], [-1.059, 7.805, 18.027], [-4.004, 7.535, 18.03], [-6.948, 7.27, 18.034], [-9.892, 7.003, 18.035], [-0.792, 2.72, 18.032], [-2.666, 10.211, 18.03], [-5.61, 9.944, 18.034], [-8.554, 9.68, 18.033], [0.546, 5.399, 18.031], [-11.231, 4.325, 18.033], [1.884, 8.074, 18.028], [-5.262, 3.161, 18.031], [-3.923, 5.839, 18.032], [-6.868, 5.572, 18.036], [-9.812, 5.306, 18.036], [-2.584, 8.515, 18.03], [-5.529, 8.248, 18.033], [-8.473, 7.984, 18.035], [0.628, 3.701, 18.034], [-2.317, 3.431, 18.032], [-8.206, 2.894, 18.036], [-7.135, 10.658, 18.033], [1.965, 6.378, 18.028], [-0.979, 6.11, 18.031], [-0.712, 1.024, 18.03], [0.359, 8.785, 18.027], [-3.83, 4.146, 19.654], [-2.492, 6.823, 19.654], [-5.435, 6.557, 19.657], [-8.379, 6.289, 19.658], [-1.153, 9.498, 19.652], [-4.097, 9.231, 19.656], [-7.04, 8.965, 19.658], [2.06, 4.682, 19.656], [-0.885, 4.412, 19.654], [-6.774, 3.88, 19.656], [-9.718, 3.611, 19.658], [3.397, 7.357, 19.656], [0.453, 7.09, 19.653], [0.72, 2.004, 19.657], [-2.224, 1.735, 19.652], [-3.736, 2.45, 21.272], [-2.398, 5.127, 21.274], [-5.342, 4.865, 21.277], [-8.285, 4.597, 21.278], [-1.061, 7.802, 21.271], [-4.004, 7.54, 21.278], [-6.946, 7.274, 21.282], [-9.89, 7.001, 21.28], [-0.791, 2.715, 21.276], [-2.665, 10.216, 21.275], [-5.608, 9.949, 21.281], [-8.552, 9.678, 21.28], [0.547, 5.391, 21.273], [-11.23, 4.325, 21.279], [1.884, 8.069, 21.274], [-5.26, 3.166, 21.273], [-3.923, 5.843, 21.277], [-6.866, 5.579, 21.28], [-9.81, 5.306, 21.281], [-2.585, 8.518, 21.277], [-5.528, 8.254, 21.282], [-8.471, 7.983, 21.281], [0.628, 3.695, 21.277], [-2.317, 3.429, 21.274], [-8.204, 2.9, 21.278], [-7.134, 10.658, 21.281], [1.966, 6.372, 21.276], [-0.979, 6.104, 21.273], [-0.712, 1.019, 21.277], [0.359, 8.782, 21.273]]}, "structure_relaxed_in_r2scan": {"lattice_angstrom": [[4.015, 8.029, 0.0], [-12.044, 4.015, 0.0], [6.786, -0.432, 39.473]], "species": ["Ti", "Ti", "Ti", "Ti", "Ti", "Ti", "Ti", "Ti", "Ti", "Ti", "Ti", "Ti", "Ti", "Ti", "Ti", "B", "B", "B", "B", "B", "B", "B", "B", "B", "B", "B", "B", "B", "B", "B", "B", "B", "B", "B", "B", "B", "B", "B", "B", "B", "B", "B", "B", "B", "B", "Ti", "Ti", "Ti", "Ti", "Ti", "Ti", "Ti", "Ti", "Ti", "Ti", "Ti", "Ti", "Ti", "Ti", "Ti", "As", "As", "As", "As", "As", "As", "As", "As", "Al", "Al", "Al", "Al", "Al", "Al", "Al", "As", "As", "As", "As", "As", "As", "As", "Ga", "Ga", "Ga", "Ga", "Ga", "Ga", "Ga", "As", "As", "As", "As", "As", "As", "As", "Al", "Al", "Al", "Al", "Al", "Al", "Al", "As", "As", "As", "As", "As", "As", "As", "Ga", "Ga", "Ga", "Ga", "Ga", "Ga", "Ga", "As", "As", "As", "As", "As", "As", "As", "Al", "Al", "Al", "Al", "Al", "Al", "Al", "As", "As", "As", "As", "As", "As", "As", "Ga", "Ga", "Ga", "Ga", "Ga", "Ga", "Ga", "As", "As", "As", "As", "As", "As", "As", "Al", "Al", "Al", "Al", "Al", "Al", "Al", "As", "As", "As", "As", "As", "As", "As", "Ga", "Ga", "Ga", "Ga", "Ga", "Ga", "Ga", "Ga", "As", "As", "As", "As", "As", "As", "As", "Ti", "Ti", "Ti", "Ti", "Ti", "Ti", "Ti", "Ti", "Ti", "Ti", "Ti", "Ti", "Ti", "Ti", "Ti", "B", "B", "B", "B", "B", "B", "B", "B", "B", "B", "B", "B", "B", "B", "B", "B", "B", "B", "B", "B", "B", "B", "B", "B", "B", "B", "B", "B", "B", "B", "Ti", "Ti", "Ti", "Ti", "Ti", "Ti", "Ti", "Ti", "Ti", "Ti", "Ti", "Ti", "Ti", "Ti", "Ti", "B", "B", "B", "B", "B", "B", "B", "B", "B", "B", "B", "B", "B", "B", "B", "B", "B", "B", "B", "B", "B", "B", "B", "B", "B", "B", "B", "B", "B", "B", "Ti", "Ti", "Ti", "Ti", "Ti", "Ti", "Ti", "Ti", "Ti", "Ti", "Ti", "Ti", "Ti", "Ti", "Ti", "B", "B", "B", "B", "B", "B", "B", "B", "B", "B", "B", "B", "B", "B", "B", "B", "B", "B", "B", "B", "B", "B", "B", "B", "B", "B", "B", "B", "B", "B"], "cartesian_positions_angstrom": [[-6.339, 7.517, -16.549], [-7.675, 4.834, -16.543], [2.498, 8.337, -16.534], [-7.944, 9.929, -16.542], [-10.617, 4.584, -16.54], [-9.287, 7.255, -16.537], [-3.39, 7.79, -16.532], [-5.002, 10.197, -16.537], [-4.725, 5.106, -16.53], [-0.447, 8.061, -16.525], [-6.067, 2.434, -16.527], [1.161, 5.652, -16.52], [-3.12, 2.716, -16.519], [-0.179, 2.992, -16.521], [-1.782, 5.388, -16.513], [-7.769, 6.515, -14.938], [-8.026, 11.631, -14.922], [-7.855, 8.224, -14.916], [-6.244, 5.804, -14.925], [-4.92, 8.502, -14.92], [-4.832, 6.801, -14.91], [-6.437, 9.211, -14.916], [1.076, 7.356, -14.901], [-3.027, 1.028, -14.897], [-6.508, 10.911, -14.899], [-0.081, 1.301, -14.91], [-9.184, 5.548, -14.908], [2.602, 6.633, -14.888], [-9.104, 3.858, -14.904], [-6.161, 4.118, -14.895], [-1.97, 8.769, -14.894], [-1.61, 2.019, -14.887], [-4.559, 1.726, -14.877], [-3.302, 6.104, -14.874], [-1.882, 7.085, -14.884], [-3.502, 9.479, -14.89], [-10.707, 6.29, -14.887], [-9.374, 8.951, -14.88], [-0.346, 6.378, -14.874], [1.255, 3.967, -14.87], [-7.582, 3.144, -14.876], [-4.634, 3.418, -14.872], [-3.217, 4.409, -14.858], [-1.689, 3.705, -14.856], [-0.272, 4.686, -14.843], [2.533, 8.363, -13.41], [-6.382, 7.465, -13.406], [-10.634, 4.601, -13.375], [-0.414, 8.068, -13.333], [-9.225, 7.216, -13.343], [-7.909, 9.893, -13.303], [-3.458, 7.811, -13.322], [-4.754, 5.127, -13.299], [-6.086, 2.391, -13.31], [-1.79, 5.448, -13.276], [-3.126, 2.703, -13.261], [-5.034, 10.196, -13.293], [1.184, 5.698, -13.272], [-7.661, 4.83, -13.284], [-0.161, 3.008, -13.246], [-8.089, 11.644, -11.438], [-5.532, 8.426, -11.37], [-5.726, 3.918, -11.325], [1.703, 4.078, -11.31], [-1.908, 3.912, -11.299], [-1.976, 7.967, -11.302], [-9.173, 4.138, -11.279], [1.231, 7.963, -11.249], [-6.937, 6.221, -10.944], [-10.11, 6.038, -9.934], [-5.919, 10.232, -9.843], [-2.161, 1.937, -9.872], [-6.025, 1.974, -9.853], [1.919, 6.02, -9.828], [-2.099, 5.958, -9.801], [-4.237, 6.039, -8.669], [-8.014, 6.13, -8.654], [-0.081, 1.939, -8.551], [-8.014, 10.016, -8.51], [-0.059, 5.985, -8.421], [-4.071, 2.032, -8.402], [-3.974, 10.046, -8.412], [-3.988, 7.921, -7.128], [-7.964, 4.098, -7.142], [-4.023, 4.159, -7.124], [-7.983, 8.034, -7.085], [-8.024, 12.016, -7.073], [-0.025, 3.956, -7.061], [-0.023, 8.016, -7.03], [-9.999, 4.032, -5.703], [2.021, 3.998, -5.688], [-6.008, 4.04, -5.667], [-5.988, 8.024, -5.668], [2.014, 8.024, -5.662], [-2.032, 4.008, -5.664], [-2.026, 8.025, -5.644], [-6.022, 10.037, -4.256], [-10.037, 6.022, -4.256], [-6.022, 2.007, -4.256], [-6.022, 6.022, -4.256], [2.007, 6.022, -4.256], [-2.007, 2.007, -4.256], [-2.007, 6.022, -4.256], [-4.015, 10.037, -2.844], [-8.029, 6.022, -2.844], [-4.015, 2.007, -2.844], [-4.015, 6.022, -2.844], [-8.029, 10.037, -2.844], [0.0, 2.007, -2.844], [0.0, 6.022, -2.844], [-8.029, 4.015, -1.422], [-8.029, 8.029, -1.422], [-4.015, 4.015, -1.422], [-4.015, 8.029, -1.422], [0.0, 0.0, -1.422], [0.0, 4.015, -1.422], [0.0, 8.029, -1.422], [-10.037, 4.015, 0.0], [2.007, 4.015, 0.0], [-6.022, 4.015, 0.0], [-6.022, 8.029, 0.0], [2.007, 8.029, 0.0], [-2.007, 4.015, 0.0], [-2.007, 8.029, 0.0], [-6.022, 10.037, 1.411], [-10.037, 6.022, 1.411], [-6.022, 2.007, 1.411], [-6.022, 6.022, 1.411], [2.007, 6.022, 1.411], [-2.007, 2.007, 1.411], [-2.007, 6.022, 1.411], [-4.015, 10.037, 2.822], [-8.029, 6.022, 2.822], [-4.015, 2.007, 2.822], [-4.015, 6.022, 2.822], [-8.029, 10.037, 2.822], [0.0, 2.007, 2.822], [0.0, 6.022, 2.822], [-8.029, 4.015, 4.245], [-8.029, 8.029, 4.245], [-4.015, 4.015, 4.245], [-4.015, 8.029, 4.245], [0.0, 0.0, 4.245], [0.0, 4.015, 4.245], [0.0, 8.029, 4.245], [-10.047, 4.027, 5.711], [2.014, 3.951, 5.684], [-6.017, 4.046, 5.61], [-6.018, 8.052, 5.711], [2.006, 7.948, 5.649], [-2.007, 4.028, 5.604], [-2.005, 8.059, 5.691], [-1.873, 1.987, 6.928], [-1.932, 6.002, 7.04], [-6.089, 2.099, 7.058], [-6.077, 5.998, 7.076], [1.967, 5.939, 7.102], [-6.049, 10.06, 7.167], [-10.025, 6.006, 7.227], [-3.965, 2.0, 8.227], [-3.955, 5.986, 8.346], [-7.938, 5.57, 8.514], [-0.064, 2.388, 8.462], [-8.128, 9.999, 8.566], [-4.031, 10.21, 8.614], [0.0, 5.944, 8.614], [-0.335, 0.232, 9.379], [-3.694, 3.945, 9.576], [-3.949, 8.012, 9.635], [-0.079, 8.124, 9.679], [-7.383, 5.83, 10.866], [0.249, 5.062, 10.941], [-8.355, 9.336, 10.941], [-8.338, 2.975, 10.991], [-9.85, 7.068, 11.139], [-5.85, 8.122, 11.183], [1.847, 8.236, 11.177], [-2.025, 8.185, 11.209], [-1.965, 3.573, 11.248], [-5.388, 4.037, 11.252], [-10.849, 4.174, 11.253], [0.441, 7.099, 13.098], [3.412, 7.357, 13.135], [-4.118, 9.192, 13.124], [-5.484, 6.495, 13.156], [0.74, 2.023, 13.151], [-1.164, 9.566, 13.161], [2.05, 4.688, 13.154], [-2.226, 1.778, 13.195], [-6.84, 3.917, 13.203], [-2.504, 6.767, 13.196], [-3.82, 4.143, 13.242], [-7.034, 8.988, 13.22], [-8.408, 6.29, 13.239], [-9.676, 3.603, 13.25], [-0.88, 4.431, 13.248], [0.35, 8.79, 14.727], [-0.714, 1.026, 14.733], [1.878, 8.081, 14.734], [-1.066, 7.812, 14.734], [1.96, 6.392, 14.723], [-4.012, 7.528, 14.733], [-2.593, 8.514, 14.74], [-2.673, 10.209, 14.74], [-3.738, 2.459, 14.765], [-6.953, 7.271, 14.762], [-5.532, 8.238, 14.76], [-0.786, 2.723, 14.769], [-5.275, 3.166, 14.776], [-8.479, 7.996, 14.759], [-11.234, 4.332, 14.768], [-3.937, 5.832, 14.767], [-8.56, 9.693, 14.762], [-7.136, 10.666, 14.762], [0.631, 3.711, 14.762], [-5.356, 4.855, 14.783], [0.549, 5.415, 14.761], [-5.607, 9.934, 14.765], [-9.823, 5.314, 14.774], [-0.978, 6.122, 14.758], [-6.88, 5.575, 14.786], [-9.898, 7.015, 14.779], [-8.206, 2.885, 14.784], [-2.312, 3.435, 14.797], [-2.399, 5.129, 14.79], [-8.296, 4.594, 14.796], [-1.161, 9.497, 16.388], [0.456, 7.101, 16.385], [-2.223, 1.735, 16.392], [-2.496, 6.829, 16.392], [3.39, 7.363, 16.388], [-4.102, 9.223, 16.392], [-5.443, 6.555, 16.399], [0.719, 2.011, 16.398], [-7.046, 8.969, 16.397], [2.055, 4.694, 16.397], [-3.84, 4.148, 16.406], [-6.779, 3.876, 16.406], [-0.882, 4.418, 16.404], [-9.723, 3.61, 16.409], [-8.385, 6.296, 16.41], [-3.738, 2.452, 18.028], [-2.4, 5.131, 18.033], [-5.346, 4.862, 18.037], [-8.289, 4.595, 18.038], [-1.062, 7.807, 18.024], [-4.007, 7.538, 18.031], [-6.951, 7.273, 18.036], [-9.894, 7.006, 18.033], [-0.794, 2.722, 18.035], [-2.669, 10.213, 18.032], [-5.612, 9.947, 18.035], [-8.556, 9.683, 18.033], [0.545, 5.402, 18.032], [-11.233, 4.329, 18.034], [1.882, 8.075, 18.03], [-5.266, 3.164, 18.036], [-3.927, 5.843, 18.034], [-6.872, 5.576, 18.037], [-9.815, 5.308, 18.036], [-2.589, 8.518, 18.031], [-5.533, 8.252, 18.032], [-8.477, 7.987, 18.035], [0.624, 3.703, 18.034], [-2.32, 3.434, 18.03], [-8.21, 2.896, 18.034], [-7.139, 10.661, 18.031], [1.962, 6.381, 18.03], [-0.982, 6.112, 18.027], [-0.715, 1.026, 18.03], [0.356, 8.787, 18.027], [-3.834, 4.149, 19.666], [-2.495, 6.826, 19.667], [-5.439, 6.56, 19.672], [-8.381, 6.292, 19.676], [-1.158, 9.501, 19.666], [-4.101, 9.234, 19.668], [-7.044, 8.968, 19.674], [2.057, 4.684, 19.669], [-0.888, 4.416, 19.667], [-6.778, 3.881, 19.672], [-9.72, 3.612, 19.674], [3.395, 7.359, 19.669], [0.451, 7.091, 19.666], [0.721, 2.006, 19.67], [-2.227, 1.737, 19.666], [-3.739, 2.453, 21.299], [-2.401, 5.13, 21.299], [-5.344, 4.867, 21.307], [-8.287, 4.599, 21.308], [-1.064, 7.805, 21.296], [-4.007, 7.542, 21.307], [-6.949, 7.275, 21.314], [-9.892, 7.003, 21.309], [-0.793, 2.718, 21.302], [-2.668, 10.217, 21.306], [-5.61, 9.95, 21.311], [-8.554, 9.68, 21.312], [0.544, 5.394, 21.3], [-11.232, 4.327, 21.307], [1.883, 8.072, 21.302], [-5.265, 3.168, 21.303], [-3.928, 5.846, 21.305], [-6.87, 5.58, 21.309], [-9.814, 5.308, 21.31], [-2.59, 8.521, 21.306], [-5.533, 8.256, 21.311], [-8.474, 7.986, 21.312], [0.625, 3.698, 21.305], [-2.321, 3.432, 21.299], [-8.208, 2.901, 21.308], [-7.137, 10.661, 21.308], [1.963, 6.375, 21.303], [-0.984, 6.107, 21.297], [-0.714, 1.023, 21.303], [0.356, 8.786, 21.299]]}}, {"contact_face": "(10-10)", "contact_strains_percent": [3.1, -3.8], "area_angstrom2": 96.7, "formula": "Al25As54B100Ga24Ti60", "electron_barrier_eV": 0.93, "hole_barrier_eV": 0.81, "interface_energy_J_per_m2": 2.4, "rough_electron_barriers_at_the_semiconductors_upper_and_lower_faces_from_the_field_in_its_middle_eV": [0.73, 1.12], "k_mesh": [4, 4, 1], "largest_force_eV_per_angstrom": 0.092, "relaxation_settled": true, "thickest_mixed_layer_angstrom": 0.0, "contact_atoms": 160, "contact_atoms_over_3.6_angstrom_from_the_semiconductors": 112, "structure_from_the_learned_potential": {"lattice_angstrom": [[4.015, 8.029, 0.0], [-8.029, 8.029, 0.0], [-0.477, -3.829, 39.238]], "species": ["Ti", "Ti", "Ti", "Ti", "Ti", "Ti", "Ti", "Ti", "Ti", "Ti", "B", "B", "B", "B", "B", "B", "B", "B", "B", "B", "B", "B", "B", "B", "B", "B", "B", "B", "B", "B", "Ti", "Ti", "Ti", "Ti", "Ti", "Ti", "Ti", "Ti", "Ti", "Ti", "As", "As", "As", "Al", "As", "As", "As", "As", "Al", "Al", "Al", "Al", "Al", "Al", "As", "As", "As", "As", "As", "As", "Ga", "Ga", "Ga", "Ga", "Ga", "Ga", "As", "As", "As", "As", "As", "As", "Al", "Al", "Al", "Al", "Al", "Al", "As", "As", "As", "As", "As", "As", "Ga", "Ga", "Ga", "Ga", "Ga", "Ga", "As", "As", "As", "As", "As", "As", "Al", "Al", "Al", "Al", "Al", "Al", "As", "As", "As", "As", "As", "As", "Ga", "Ga", "Ga", "Ga", "Ga", "Ga", "As", "As", "As", "As", "As", "As", "Al", "Al", "Al", "Al", "Al", "Al", "As", "As", "As", "As", "As", "As", "Ga", "Ga", "Ga", "Ga", "Ga", "Ga", "As", "As", "As", "As", "As", "Ti", "Ti", "Ti", "Ti", "Ti", "Ti", "Ti", "Ti", "Ti", "Ti", "B", "B", "B", "B", "B", "B", "B", "B", "B", "B", "B", "B", "B", "B", "B", "B", "B", "B", "B", "B", "Ti", "Ti", "Ti", "Ti", "Ti", "Ti", "Ti", "Ti", "Ti", "Ti", "B", "B", "B", "B", "B", "B", "B", "B", "B", "B", "B", "B", "B", "B", "B", "B", "B", "B", "B", "B", "Ti", "Ti", "Ti", "Ti", "Ti", "Ti", "Ti", "Ti", "Ti", "Ti", "B", "B", "B", "B", "B", "B", "B", "B", "B", "B", "B", "B", "B", "B", "B", "B", "B", "B", "B", "B", "Ti", "Ti", "Ti", "Ti", "Ti", "Ti", "Ti", "Ti", "Ti", "Ti", "B", "B", "B", "B", "B", "B", "B", "B", "B", "B", "B", "B", "B", "B", "B", "B", "B", "B", "B", "B"], "cartesian_positions_angstrom": [[1.078, 2.971, -15.936], [-4.134, 11.807, -15.918], [-1.334, 12.595, -15.908], [-1.733, 2.153, -15.909], [-6.156, 7.784, -15.904], [0.276, 6.171, -15.9], [-0.522, 9.366, -15.893], [-3.339, 8.566, -15.893], [3.083, 6.994, -15.895], [-2.545, 5.349, -15.889], [-0.73, 4.146, -15.057], [2.09, 4.98, -15.056], [-5.154, 9.778, -15.05], [-2.317, 10.58, -15.042], [0.075, 0.974, -15.032], [-3.149, 13.831, -15.022], [0.469, 11.367, -15.017], [-4.354, 6.562, -14.999], [-1.518, 7.352, -14.982], [1.276, 8.17, -14.977], [0.672, 4.568, -14.242], [-2.128, 3.736, -14.211], [-3.737, 10.183, -14.206], [2.692, 8.623, -14.18], [-6.558, 9.422, -14.18], [-2.937, 6.942, -14.15], [-0.923, 10.964, -14.154], [-5.767, 6.191, -14.148], [-4.544, 13.416, -14.138], [-0.122, 7.758, -14.053], [-5.557, 11.438, -13.404], [-2.72, 12.208, -13.388], [-1.932, 9.009, -13.329], [-4.797, 8.2, -13.313], [-1.096, 5.658, -13.292], [-0.278, 2.624, -13.301], [1.674, 6.478, -13.283], [-3.583, 15.46, -13.282], [0.907, 9.773, -13.274], [-3.966, 4.905, -13.27], [-3.782, 10.27, -12.066], [-2.97, 7.015, -11.95], [-2.126, 3.71, -11.686], [-0.267, 7.761, -11.691], [1.313, 4.1, -11.31], [2.293, 7.984, -11.278], [-1.47, 12.41, -11.206], [-6.306, 8.103, -11.19], [-1.708, 10.135, -10.314], [-2.122, 5.657, -9.986], [-5.98, 10.164, -9.948], [1.88, 5.973, -9.844], [-1.908, 1.996, -9.854], [-6.087, 6.169, -9.776], [-3.824, 10.051, -8.706], [0.039, 10.019, -8.547], [-0.145, 6.044, -8.515], [-4.107, 14.01, -8.468], [0.081, 2.037, -8.451], [-4.028, 6.04, -8.467], [-3.954, 8.104, -7.15], [-3.985, 11.97, -7.132], [-0.009, 12.031, -7.092], [-0.036, 8.053, -7.088], [4.001, 8.025, -7.071], [-0.015, 4.029, -7.051], [-2.01, 12.032, -5.667], [-5.989, 8.035, -5.7], [2.03, 4.006, -5.68], [1.985, 8.025, -5.667], [-2.023, 4.015, -5.653], [-2.01, 8.049, -5.652], [-2.007, 10.037, -4.256], [-6.022, 6.022, -4.256], [-6.022, 10.037, -4.256], [2.007, 6.022, -4.256], [2.007, 10.037, -4.256], [-2.007, 6.022, -4.256], [0.0, 10.037, -2.844], [-4.015, 6.022, -2.844], [-4.015, 10.037, -2.844], [-4.015, 14.051, -2.844], [0.0, 2.007, -2.844], [0.0, 6.022, -2.844], [0.0, 12.044, -1.422], [-4.015, 8.029, -1.422], [-4.015, 12.044, -1.422], [0.0, 0.0, -1.422], [0.0, 4.015, -1.422], [0.0, 8.029, -1.422], [-2.007, 12.044, 0.0], [-6.022, 8.029, 0.0], [2.007, 4.015, 0.0], [2.007, 8.029, 0.0], [-2.007, 4.015, 0.0], [-2.007, 8.029, 0.0], [-2.007, 10.037, 1.411], [-6.022, 6.022, 1.411], [-6.022, 10.037, 1.411], [2.007, 6.022, 1.411], [2.007, 10.037, 1.411], [-2.007, 6.022, 1.411], [0.0, 10.037, 2.822], [-4.015, 6.022, 2.822], [-4.015, 10.037, 2.822], [-4.015, 14.051, 2.822], [0.0, 2.007, 2.822], [0.0, 6.022, 2.822], [0.0, 12.044, 4.245], [-4.015, 8.029, 4.245], [-4.015, 12.044, 4.245], [0.0, 0.0, 4.245], [0.0, 4.015, 4.245], [0.0, 8.029, 4.245], [-2.009, 12.019, 5.661], [-6.021, 8.017, 5.712], [2.022, 4.047, 5.689], [2.014, 7.938, 5.659], [-2.014, 4.046, 5.68], [-2.015, 8.066, 5.654], [1.988, 9.974, 6.954], [-5.926, 10.077, 7.074], [-2.066, 13.988, 7.084], [-2.015, 6.101, 7.078], [-1.961, 10.042, 7.103], [1.975, 5.994, 7.204], [-0.005, 2.083, 8.32], [-4.069, 5.97, 8.478], [0.068, 9.873, 8.455], [-3.935, 10.12, 8.58], [-0.077, 6.128, 8.6], [-3.999, 13.882, 8.645], [-7.845, 8.084, 9.591], [-3.298, 3.892, 9.632], [-0.796, 4.01, 9.656], [-4.233, 8.034, 9.821], [-0.13, 8.102, 10.311], [-3.952, 11.919, 10.354], [-6.185, 8.931, 11.28], [2.591, 8.313, 11.456], [0.9, 4.441, 11.499], [-0.889, 10.93, 11.498], [-2.779, 6.727, 11.541], [-5.37, 11.124, 12.821], [-1.741, 8.764, 12.823], [-0.209, 2.321, 12.843], [-2.703, 12.002, 12.885], [0.944, 9.558, 12.885], [-3.408, 15.191, 12.895], [-3.816, 4.776, 12.907], [-4.604, 7.941, 12.905], [-0.987, 5.555, 12.933], [1.785, 6.367, 12.934], [-2.013, 3.543, 13.649], [-5.634, 5.958, 13.654], [-3.604, 9.95, 13.656], [-4.436, 13.204, 13.686], [0.809, 4.312, 13.701], [-0.005, 7.553, 13.712], [2.799, 8.364, 13.711], [-0.82, 10.808, 13.708], [-6.427, 9.171, 13.72], [-2.805, 6.77, 13.729], [0.195, 0.741, 14.547], [-2.224, 10.374, 14.543], [-5.008, 9.562, 14.55], [-0.612, 3.918, 14.548], [2.211, 4.73, 14.554], [0.605, 11.188, 14.554], [-3.02, 13.592, 14.563], [-4.233, 6.354, 14.568], [1.388, 7.968, 14.571], [-1.398, 7.175, 14.576], [1.207, 2.731, 15.424], [-1.616, 1.939, 15.429], [-1.214, 12.386, 15.431], [-6.031, 7.567, 15.435], [3.203, 6.76, 15.436], [-2.406, 5.15, 15.437], [-3.211, 8.372, 15.438], [-4.018, 11.574, 15.438], [0.397, 5.946, 15.443], [-0.407, 9.176, 15.441], [1.398, 7.968, 16.333], [2.204, 4.74, 16.322], [-5.018, 9.569, 16.326], [-2.212, 10.374, 16.319], [-1.411, 7.164, 16.332], [-0.604, 3.935, 16.32], [0.192, 0.739, 16.325], [-3.016, 13.585, 16.33], [-4.221, 6.358, 16.327], [0.597, 11.176, 16.322], [-0.007, 7.563, 17.204], [0.799, 4.339, 17.198], [-6.428, 9.169, 17.196], [-3.615, 9.97, 17.2], [-2.816, 6.76, 17.202], [-2.011, 3.542, 17.199], [2.803, 8.367, 17.202], [-4.422, 13.181, 17.199], [-5.625, 5.957, 17.202], [-0.808, 10.776, 17.198], [-1.007, 5.551, 18.059], [-0.205, 2.341, 18.062], [-3.417, 15.193, 18.06], [-4.62, 7.965, 18.064], [-3.816, 4.751, 18.062], [0.997, 9.57, 18.065], [1.801, 6.355, 18.059], [-5.421, 11.176, 18.06], [-2.612, 11.98, 18.062], [-1.81, 8.768, 18.065], [-0.006, 7.559, 18.946], [0.798, 4.345, 18.944], [-6.427, 9.17, 18.941], [-3.615, 9.972, 18.944], [-2.814, 6.756, 18.945], [-2.012, 3.543, 18.946], [2.804, 8.365, 18.945], [-4.421, 13.182, 18.943], [-5.623, 5.956, 18.944], [-0.807, 10.773, 18.946], [-1.41, 7.155, 19.824], [-0.608, 3.944, 19.828], [0.197, 0.74, 19.818], [-5.021, 9.574, 19.819], [-4.217, 6.354, 19.823], [0.598, 11.172, 19.83], [1.398, 7.961, 19.822], [2.202, 4.75, 19.824], [-3.014, 13.584, 19.819], [-2.211, 10.374, 19.826], [-2.411, 5.146, 20.703], [-1.612, 1.94, 20.702], [3.208, 6.76, 20.694], [-6.02, 7.567, 20.696], [-1.204, 12.377, 20.7], [-0.409, 9.165, 20.706], [0.395, 5.95, 20.701], [1.202, 2.75, 20.699], [-4.016, 11.582, 20.697], [-3.214, 8.366, 20.702], [-1.408, 7.15, 21.568], [-0.608, 3.941, 21.58], [0.198, 0.744, 21.56], [-5.019, 9.581, 21.56], [-4.215, 6.35, 21.566], [0.6, 11.168, 21.583], [1.396, 7.957, 21.566], [2.2, 4.751, 21.574], [-3.012, 13.584, 21.559], [-2.212, 10.376, 21.574], [-2.809, 6.746, 22.44], [-2.01, 3.537, 22.471], [2.803, 8.365, 22.422], [-6.423, 9.184, 22.426], [-5.621, 5.953, 22.433], [-0.808, 10.772, 22.457], [-0.007, 7.55, 22.443], [0.795, 4.346, 22.461], [-4.418, 13.187, 22.431], [-3.62, 9.983, 22.442]]}, "structure_relaxed_in_r2scan": {"lattice_angstrom": [[4.015, 8.029, 0.0], [-8.029, 8.029, 0.0], [-0.446, -3.895, 39.243]], "species": ["Ti", "Ti", "Ti", "Ti", "Ti", "Ti", "Ti", "Ti", "Ti", "Ti", "B", "B", "B", "B", "B", "B", "B", "B", "B", "B", "B", "B", "B", "B", "B", "B", "B", "B", "B", "B", "Ti", "Ti", "Ti", "Ti", "Ti", "Ti", "Ti", "Ti", "Ti", "Ti", "As", "As", "As", "Al", "As", "As", "As", "As", "Al", "Al", "Al", "Al", "Al", "Al", "As", "As", "As", "As", "As", "As", "Ga", "Ga", "Ga", "Ga", "Ga", "Ga", "As", "As", "As", "As", "As", "As", "Al", "Al", "Al", "Al", "Al", "Al", "As", "As", "As", "As", "As", "As", "Ga", "Ga", "Ga", "Ga", "Ga", "Ga", "As", "As", "As", "As", "As", "As", "Al", "Al", "Al", "Al", "Al", "Al", "As", "As", "As", "As", "As", "As", "Ga", "Ga", "Ga", "Ga", "Ga", "Ga", "As", "As", "As", "As", "As", "As", "Al", "Al", "Al", "Al", "Al", "Al", "As", "As", "As", "As", "As", "As", "Ga", "Ga", "Ga", "Ga", "Ga", "Ga", "As", "As", "As", "As", "As", "Ti", "Ti", "Ti", "Ti", "Ti", "Ti", "Ti", "Ti", "Ti", "Ti", "B", "B", "B", "B", "B", "B", "B", "B", "B", "B", "B", "B", "B", "B", "B", "B", "B", "B", "B", "B", "Ti", "Ti", "Ti", "Ti", "Ti", "Ti", "Ti", "Ti", "Ti", "Ti", "B", "B", "B", "B", "B", "B", "B", "B", "B", "B", "B", "B", "B", "B", "B", "B", "B", "B", "B", "B", "Ti", "Ti", "Ti", "Ti", "Ti", "Ti", "Ti", "Ti", "Ti", "Ti", "B", "B", "B", "B", "B", "B", "B", "B", "B", "B", "B", "B", "B", "B", "B", "B", "B", "B", "B", "B", "Ti", "Ti", "Ti", "Ti", "Ti", "Ti", "Ti", "Ti", "Ti", "Ti", "B", "B", "B", "B", "B", "B", "B", "B", "B", "B", "B", "B", "B", "B", "B", "B", "B", "B", "B", "B"], "cartesian_positions_angstrom": [[1.039, 3.04, -15.939], [-4.172, 11.878, -15.931], [-1.366, 12.665, -15.918], [-1.764, 2.228, -15.926], [-6.197, 7.849, -15.914], [0.244, 6.233, -15.912], [-0.556, 9.452, -15.912], [-3.382, 8.637, -15.907], [3.046, 7.063, -15.904], [-2.58, 5.417, -15.904], [-0.761, 4.225, -15.07], [2.047, 5.053, -15.061], [-5.19, 9.853, -15.062], [-2.358, 10.648, -15.055], [0.037, 1.049, -15.048], [-3.184, 13.894, -15.04], [0.44, 11.439, -15.047], [-4.396, 6.626, -15.02], [-1.555, 7.428, -14.997], [1.239, 8.254, -14.987], [0.634, 4.656, -14.219], [-2.162, 3.81, -14.242], [-3.771, 10.248, -14.205], [2.655, 8.711, -14.181], [-6.597, 9.495, -14.188], [-2.985, 7.017, -14.166], [-0.951, 11.02, -14.177], [-5.806, 6.252, -14.161], [-4.578, 13.483, -14.156], [-0.162, 7.832, -14.069], [-5.59, 11.515, -13.402], [-2.754, 12.268, -13.401], [-1.98, 9.069, -13.359], [-4.868, 8.28, -13.327], [-1.17, 5.735, -13.316], [-0.31, 2.731, -13.325], [1.659, 6.587, -13.319], [-3.61, 15.538, -13.309], [0.886, 9.883, -13.295], [-4.007, 4.925, -13.275], [-3.811, 10.349, -12.086], [-3.057, 7.061, -12.031], [-2.096, 3.697, -11.618], [-0.311, 7.78, -11.676], [1.334, 3.909, -11.199], [2.238, 7.922, -11.213], [-1.467, 12.379, -11.208], [-6.352, 8.083, -11.175], [-1.676, 10.127, -10.315], [-1.937, 5.682, -10.084], [-6.001, 10.058, -9.835], [1.898, 5.87, -9.86], [-1.87, 1.953, -9.811], [-6.057, 6.145, -9.785], [-3.8, 10.004, -8.693], [0.058, 9.984, -8.532], [-0.083, 5.97, -8.458], [-4.083, 13.967, -8.466], [0.072, 1.959, -8.359], [-3.925, 6.037, -8.547], [-3.923, 8.057, -7.155], [-3.956, 11.939, -7.132], [0.021, 12.037, -7.132], [-0.026, 8.012, -7.079], [3.995, 7.946, -7.03], [0.001, 3.977, -7.001], [-1.978, 12.035, -5.679], [-5.972, 8.018, -5.7], [2.058, 3.996, -5.668], [1.98, 8.015, -5.648], [-2.027, 4.011, -5.645], [-2.001, 8.04, -5.642], [-2.007, 10.037, -4.256], [-6.022, 6.022, -4.256], [-6.022, 10.037, -4.256], [2.007, 6.022, -4.256], [2.007, 10.037, -4.256], [-2.007, 6.022, -4.256], [0.0, 10.037, -2.844], [-4.015, 6.022, -2.844], [-4.015, 10.037, -2.844], [-4.015, 14.051, -2.844], [0.0, 2.007, -2.844], [0.0, 6.022, -2.844], [0.0, 12.044, -1.422], [-4.015, 8.029, -1.422], [-4.015, 12.044, -1.422], [0.0, 0.0, -1.422], [0.0, 4.015, -1.422], [0.0, 8.029, -1.422], [-2.007, 12.044, 0.0], [-6.022, 8.029, 0.0], [2.007, 4.015, 0.0], [2.007, 8.029, 0.0], [-2.007, 4.015, 0.0], [-2.007, 8.029, 0.0], [-2.007, 10.037, 1.411], [-6.022, 6.022, 1.411], [-6.022, 10.037, 1.411], [2.007, 6.022, 1.411], [2.007, 10.037, 1.411], [-2.007, 6.022, 1.411], [0.0, 10.037, 2.822], [-4.015, 6.022, 2.822], [-4.015, 10.037, 2.822], [-4.015, 14.051, 2.822], [0.0, 2.007, 2.822], [0.0, 6.022, 2.822], [0.0, 12.044, 4.245], [-4.015, 8.029, 4.245], [-4.015, 12.044, 4.245], [0.0, 0.0, 4.245], [0.0, 4.015, 4.245], [0.0, 8.029, 4.245], [-2.006, 12.028, 5.645], [-6.02, 8.021, 5.705], [2.02, 4.048, 5.676], [2.017, 7.937, 5.654], [-2.011, 4.047, 5.663], [-2.014, 8.061, 5.651], [2.007, 9.982, 6.943], [-5.915, 10.078, 7.065], [-2.069, 13.992, 7.077], [-2.009, 6.089, 7.077], [-1.944, 10.052, 7.082], [1.977, 5.992, 7.2], [0.007, 2.129, 8.299], [-4.059, 5.915, 8.457], [0.08, 9.868, 8.436], [-3.906, 10.107, 8.548], [-0.071, 6.133, 8.609], [-3.999, 13.88, 8.632], [-7.898, 8.104, 9.538], [-3.278, 3.854, 9.652], [-0.804, 4.019, 9.68], [-4.275, 7.988, 9.732], [-0.137, 8.115, 10.329], [-3.91, 11.895, 10.348], [-6.119, 8.81, 11.114], [2.593, 8.318, 11.424], [0.878, 4.425, 11.537], [-0.899, 10.951, 11.517], [-2.792, 6.715, 11.569], [-5.392, 11.107, 12.831], [-1.747, 8.781, 12.824], [-0.214, 2.308, 12.876], [-2.7, 11.996, 12.92], [0.965, 9.546, 12.907], [-3.403, 15.248, 12.915], [-3.828, 4.782, 12.926], [-4.635, 7.968, 12.918], [-0.996, 5.55, 12.956], [1.803, 6.372, 12.944], [-2.015, 3.547, 13.668], [-5.64, 5.962, 13.683], [-3.611, 9.949, 13.665], [-4.433, 13.212, 13.691], [0.803, 4.317, 13.716], [-0.002, 7.553, 13.704], [2.803, 8.363, 13.759], [-0.817, 10.799, 13.702], [-6.449, 9.191, 13.766], [-2.816, 6.772, 13.718], [0.187, 0.749, 14.599], [-2.224, 10.376, 14.552], [-5.02, 9.571, 14.574], [-0.614, 3.928, 14.57], [2.208, 4.737, 14.568], [0.598, 11.189, 14.565], [-3.027, 13.602, 14.578], [-4.233, 6.36, 14.578], [1.391, 7.967, 14.59], [-1.406, 7.178, 14.575], [1.198, 2.735, 15.446], [-1.618, 1.938, 15.449], [-1.221, 12.387, 15.445], [-6.036, 7.574, 15.456], [3.203, 6.765, 15.453], [-2.411, 5.155, 15.453], [-3.221, 8.374, 15.44], [-4.025, 11.574, 15.445], [0.396, 5.954, 15.45], [-0.405, 9.175, 15.448], [1.394, 7.969, 16.343], [2.201, 4.747, 16.327], [-5.023, 9.577, 16.335], [-2.216, 10.378, 16.318], [-1.414, 7.168, 16.33], [-0.609, 3.942, 16.329], [0.188, 0.745, 16.35], [-3.021, 13.589, 16.332], [-4.222, 6.364, 16.328], [0.591, 11.179, 16.325], [-0.011, 7.566, 17.211], [0.796, 4.343, 17.206], [-6.43, 9.174, 17.213], [-3.619, 9.98, 17.207], [-2.817, 6.766, 17.207], [-2.017, 3.547, 17.206], [2.799, 8.37, 17.218], [-4.426, 13.184, 17.206], [-5.63, 5.963, 17.207], [-0.812, 10.778, 17.204], [-1.012, 5.553, 18.073], [-0.21, 2.345, 18.08], [-3.421, 15.193, 18.076], [-4.624, 7.968, 18.072], [-3.82, 4.754, 18.069], [0.992, 9.572, 18.075], [1.795, 6.356, 18.072], [-5.425, 11.179, 18.075], [-2.616, 11.984, 18.073], [-1.815, 8.768, 18.072], [-0.011, 7.565, 18.949], [0.794, 4.351, 18.95], [-6.429, 9.175, 18.95], [-3.619, 9.976, 18.948], [-2.818, 6.762, 18.948], [-2.017, 3.549, 18.951], [2.801, 8.369, 18.952], [-4.425, 13.184, 18.948], [-5.626, 5.958, 18.947], [-0.81, 10.776, 18.949], [-1.414, 7.16, 19.825], [-0.611, 3.95, 19.833], [0.194, 0.745, 19.823], [-5.024, 9.578, 19.824], [-4.222, 6.358, 19.823], [0.594, 11.177, 19.833], [1.394, 7.966, 19.824], [2.198, 4.755, 19.828], [-3.018, 13.587, 19.822], [-2.215, 10.377, 19.828], [-2.416, 5.152, 20.706], [-1.614, 1.943, 20.702], [3.205, 6.761, 20.692], [-6.026, 7.569, 20.698], [-1.209, 12.381, 20.701], [-0.412, 9.169, 20.703], [0.39, 5.953, 20.698], [1.196, 2.754, 20.699], [-4.023, 11.582, 20.701], [-3.22, 8.371, 20.701], [-1.413, 7.158, 21.565], [-0.611, 3.948, 21.581], [0.195, 0.746, 21.559], [-5.026, 9.585, 21.562], [-4.221, 6.357, 21.563], [0.596, 11.17, 21.582], [1.395, 7.961, 21.561], [2.195, 4.759, 21.574], [-3.017, 13.587, 21.561], [-2.215, 10.379, 21.571], [-2.817, 6.752, 22.442], [-2.014, 3.542, 22.475], [2.802, 8.371, 22.426], [-6.428, 9.184, 22.435], [-5.623, 5.959, 22.438], [-0.812, 10.775, 22.46], [-0.01, 7.558, 22.438], [0.791, 4.353, 22.466], [-4.422, 13.191, 22.437], [-3.624, 9.984, 22.445]]}}], "notes_on_the_results": {"notes": ["in cells 1, 2, 3 and 4 the two interfaces together are rich in the semiconductor's anions, as the search could choose among a face's endings and add atoms; a real contact with fewer to draw on could have another barrier", "the search could add or remove atoms at the chemical potentials given, as if from a reservoir, and the interface energy includes what that gained; had the two crystals been their only source, with pure elements left over or the alloy's proportions shifted, the same cells would give 4.01 J/m², or less if those elements reacted in turn", "along (001) this ordered alloy is a stack of pure planes, and the search tried only three of each face's four endings, so which parent compound's layer meets the contact, and a surplus of up to a plane, may come from that limit or from only a slight preference"]}, "run_times": ["structure search with the learned potential PET-MAD, 8 runs (136 to 316 atoms): 547 to 1,627 s each on 16 vCPUs (AMD EPYC, Intel Xeon).", "r²SCAN relaxation in our DFT code, 3 runs (259 to 316 atoms): 262 to 325 s each on 60 vCPUs (Intel Xeon).", "r²SCAN single point in our DFT code (259 atoms): 974 s on 60 vCPUs (Intel Xeon).", "r²SCAN relaxation in our DFT code (214 atoms): 189 s on 16 vCPUs (AMD EPYC).", "r²SCAN single point in our DFT code, 3 runs (214 to 316 atoms): 195 to 339 s each on 60 vCPUs (Intel Xeon)."]}